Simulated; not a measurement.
{"material": "Fe in Ta at 650 K", "family": "solutes at the grain boundaries of liners, plugs and other chip metals", "design": {"metal": "Ta", "solute": "Fe", "kelvin": 650}, "subject": "A solute's segregation to high-angle grain boundaries of a metal", "method": "The DFT code: r²SCAN with PAW at 420 eV and Gaussian smearing of 0.2 eV, extrapolated to none, with spin where the host is Co, and a starting spin on solutes that may keep one. One solute lies in a crystal of 96 to 128 atoms, or at one of three high-angle boundaries in a periodic bicrystal of 80 to 112. The learned potential PET-OMat (or PET-MAD, for Ti, and for O and F in Co, Mo and W) picks up to four sites at each, and DFT relaxes them. The boundaries' widths, the harmonic vibrations and the thermal expansion come from such a potential. White and Coghlan's isotherm combines the sites. Each energy is corrected, from DFT's stress, for the strain that the cell would release if the grain could swell or the boundary widen. The boundary's stiffness is the potential's.", "check_against_measurements": {"summary": "No usable free energy of one solute was found measured in any of these metals, so the checks are on others. On fourteen pairs in Cu, Ni, Al, Pt and Nb, the change between two solutes was 0.28 eV off, against 0.46 for predicting no change, and on ten in Fe it was 0.55 against 0.35, mostly since P and S were 1.1 and 0.7 eV too strong, with nearly every large change in the right direction. The measured values were about 0.6 of ours, so the error grows with the strength. Four pairs in hcp metals were checked, which is too few for a verdict. Ca and Y in Mg (−0.37 and −0.25 eV) were near the −0.32 and −0.27 that we derived from single boundaries' profiles (Mouhib 2024, whose own value from the peak is about −0.16, and Robson 2016). Co and Cr in Zr were too strong by 1.2 and 0.5 eV, against tracer diffusion's −0.07 and 0 (Corvalán Moya 2007), and the cause is unchecked. In an as-grown Ru film, which needn't be at equilibrium, one impurity that segregates in our calculation wasn't enriched at the boundaries (Wang and co-workers). Nothing checks the deepest site or the added volume, and the clean boundaries' energies, which the reports print, failed a check against hot metals, by threefold in W and Mo.", "properties": {"free energy of segregation to the boundaries": {"bar": "unchecked", "least_change_taken_as_resolved": "0.7 eV"}}, "failed": {"a clean boundary's energy": "an error in a change of 0.60 in the logarithm, against a bar of 0.30 and 0.50 for predicting no change"}}, "limits": "Three ordered boundaries stand for a polycrystal's. The sites fill independently, so solutes neither attract nor repel one another, beyond their own images 5 to 10 Å away. Whether the solute would dissolve or precipitate isn't tested. A site is set aside if the boundary rebuilds around it and stays so without the solute. In the small cell one grain can slide about 1 Å towards a solute. Such sites are kept, and their number is rough. A solute with no preference comes out near −0.05 eV, since the sites that are counted can make several monolayers. The boundaries in Ti, hcp Co and Au include twins or other boundaries of low energy, since some that are more general rebuild in the potential. r²SCAN in the DFT code gives hcp Co a fault of −75 mJ/m², against a measured 27 (Korner 1983), and magnetises Pd, which is held nonmagnetic here. The causes are unchecked. A solute with spin starts from one state in each cell, and no lower one is sought. In test cells of non-magnetic metals, of which only Cu's had a grain boundary, other starts lowered none by more than 0.13 eV, except Co in Au (0.7 eV). At the twist boundaries of Ti and hcp Co, the k-mesh lacks some of the cell's symmetry along its long axis, which the DFT code may warn of. The effect wasn't measured.", "values": [{"property": "volume that one dissolved atom adds", "value": -7.249, "unit": "Å³"}, {"property": "free energy of segregation to the boundaries", "value": -0.935, "unit": "eV"}, {"property": "segregation energy at the deepest site that was calculated", "value": -0.974, "unit": "eV"}], "free_energy_of_segregation_eV_by_kelvin": {"400": -0.943, "500": -0.939, "600": -0.936, "700": -0.935, "800": -0.935, "900": -0.939}, "report": "Ta is bcc here, with a = 3.305 Å and a bulk modulus of 202 GPa.\nIn the grain, Fe (in place of one Ta, 14 neighbours at 2.78–3.33 Å and the next at 4.66, +1.8 µB) changes the volume by -7.25 Å³, or -40% of one Ta atom's. The learned potential PET-OMat relaxed that cell, and r²SCAN relaxed it further.\nThe energy to move one Fe from the grain to each site, without vibrations, so that a negative one attracts it. The learned potential PET-OMat picked and first relaxed these sites, and r²SCAN in the DFT code relaxed them further wherever its forces asked for that. A site's number names a place in that clean boundary, and is the same for every solute in this metal. Its count can take in other sites that are nearly alike.\n  Σ11(332) tilt, clean 1.24 J/m² at 0 K:\n    -0.56 eV, counted as 15.6 sites/nm² (in place of one Ta, 0.1 Å from site 1, with like sites only 3.05 Å apart, 12 neighbours at 2.54–3.27 Å and the next at 4.31, +2.4 µB)\n    -0.36 eV, counted as 7.8 sites/nm² (interstitial, 10 neighbours at 2.27–3.19 Å and the next at 3.55)\n  Σ5(310) tilt, clean 1.55 J/m² at 0 K:\n    -0.96 eV, counted as 11.6 sites/nm² (interstitial, with like sites only 2.79 Å apart, 10 neighbours at 2.31–3.27 Å and the next at 4.00, +0.4 µB)\n    -0.54 eV, counted as 11.6 sites/nm² (in place of one Ta, 0.3 Å from site 2, 10 neighbours at 2.53–3.17 Å and the next at 3.44, +1.6 µB)\n  Σ5(210) tilt, clean 1.50 J/m² at 0 K:\n    -0.97 eV, counted as 4.1 sites/nm² (interstitial, 9 neighbours at 2.38–2.86 Å and the next at 3.34)\n    Sites set aside, since the metal stayed rebuilt in the potential once the solute was gone: 1.\nTo the three boundaries together, at 650 K and a quarter of a monolayer, the free energy of segregation is -0.94 eV. It would be -0.87 without the vibrations and thermal expansion, which are the learned potential's, on the structures that it relaxed.\nThe isotherm gives every solute a lone atom's energy, even on neighbouring sites. If only every second one could fill where like sites are marked as close, and no site but those listed, the free energy would be -0.85 eV.", "cells": [{"cell": "clean grain", "k_mesh": [4, 4, 4], "energy_eV": -1272872.4726593425, "stress_GPa": [[-0.051, 0.0, -0.0], [0.0, -0.051, 0.0], [-0.0, 0.0, -0.051]], "total_site_moment_bohr_magnetons": 0.0, "start_made_by": "the ideal lattice", "start_angstrom": {"symbols": ["Ta", "Ta", "Ta", "Ta", "Ta", "Ta", "Ta", "Ta", "Ta", "Ta", "Ta", "Ta", "Ta", "Ta", "Ta", "Ta", "Ta", "Ta", "Ta", "Ta", "Ta", "Ta", "Ta", "Ta", "Ta", "Ta", "Ta", "Ta", "Ta", "Ta", "Ta", "Ta", "Ta", "Ta", "Ta", "Ta", "Ta", "Ta", "Ta", "Ta", "Ta", "Ta", "Ta", "Ta", "Ta", "Ta", "Ta", "Ta", "Ta", "Ta", "Ta", "Ta", "Ta", "Ta", "Ta", "Ta", "Ta", "Ta", "Ta", "Ta", "Ta", "Ta", "Ta", "Ta", "Ta", "Ta", "Ta", "Ta", "Ta", "Ta", "Ta", "Ta", "Ta", "Ta", "Ta", "Ta", "Ta", "Ta", "Ta", "Ta", "Ta", "Ta", "Ta", "Ta", "Ta", "Ta", "Ta", "Ta", "Ta", "Ta", "Ta", "Ta", "Ta", "Ta", "Ta", "Ta", "Ta", "Ta", "Ta", "Ta", "Ta", "Ta", "Ta", "Ta", "Ta", "Ta", "Ta", "Ta", "Ta", "Ta", "Ta", "Ta", "Ta", "Ta", "Ta", "Ta", "Ta", "Ta", "Ta", "Ta", "Ta", "Ta", "Ta", "Ta", "Ta", "Ta", "Ta", "Ta"], "cell": [[13.2208, 0.0, 0.0], [0.0, 13.2208, 0.0], [0.0, 0.0, 13.2208]], "positions": [[0.0, 0.0, 0.0], [1.6526, 1.6526, 1.6526], [0.0, 0.0, 3.3052], [1.6526, 1.6526, 4.9578], [0.0, 0.0, 6.6104], [1.6526, 1.6526, 8.263], [0.0, 0.0, 9.9156], [1.6526, 1.6526, 11.5682], [0.0, 3.3052, 0.0], [1.6526, 4.9578, 1.6526], [0.0, 3.3052, 3.3052], [1.6526, 4.9578, 4.9578], [0.0, 3.3052, 6.6104], [1.6526, 4.9578, 8.263], [0.0, 3.3052, 9.9156], [1.6526, 4.9578, 11.5682], [0.0, 6.6104, 0.0], [1.6526, 8.263, 1.6526], [0.0, 6.6104, 3.3052], [1.6526, 8.263, 4.9578], [0.0, 6.6104, 6.6104], [1.6526, 8.263, 8.263], [0.0, 6.6104, 9.9156], [1.6526, 8.263, 11.5682], [0.0, 9.9156, 0.0], [1.6526, 11.5682, 1.6526], [0.0, 9.9156, 3.3052], [1.6526, 11.5682, 4.9578], [0.0, 9.9156, 6.6104], [1.6526, 11.5682, 8.263], [0.0, 9.9156, 9.9156], [1.6526, 11.5682, 11.5682], [3.3052, 0.0, 0.0], [4.9578, 1.6526, 1.6526], [3.3052, 0.0, 3.3052], [4.9578, 1.6526, 4.9578], [3.3052, 0.0, 6.6104], [4.9578, 1.6526, 8.263], [3.3052, 0.0, 9.9156], [4.9578, 1.6526, 11.5682], [3.3052, 3.3052, 0.0], [4.9578, 4.9578, 1.6526], [3.3052, 3.3052, 3.3052], [4.9578, 4.9578, 4.9578], [3.3052, 3.3052, 6.6104], [4.9578, 4.9578, 8.263], [3.3052, 3.3052, 9.9156], [4.9578, 4.9578, 11.5682], [3.3052, 6.6104, 0.0], [4.9578, 8.263, 1.6526], [3.3052, 6.6104, 3.3052], [4.9578, 8.263, 4.9578], [3.3052, 6.6104, 6.6104], [4.9578, 8.263, 8.263], [3.3052, 6.6104, 9.9156], [4.9578, 8.263, 11.5682], [3.3052, 9.9156, 0.0], [4.9578, 11.5682, 1.6526], [3.3052, 9.9156, 3.3052], [4.9578, 11.5682, 4.9578], [3.3052, 9.9156, 6.6104], [4.9578, 11.5682, 8.263], [3.3052, 9.9156, 9.9156], [4.9578, 11.5682, 11.5682], [6.6104, 0.0, 0.0], [8.263, 1.6526, 1.6526], [6.6104, 0.0, 3.3052], [8.263, 1.6526, 4.9578], [6.6104, 0.0, 6.6104], [8.263, 1.6526, 8.263], [6.6104, 0.0, 9.9156], [8.263, 1.6526, 11.5682], [6.6104, 3.3052, 0.0], [8.263, 4.9578, 1.6526], [6.6104, 3.3052, 3.3052], [8.263, 4.9578, 4.9578], [6.6104, 3.3052, 6.6104], [8.263, 4.9578, 8.263], [6.6104, 3.3052, 9.9156], [8.263, 4.9578, 11.5682], [6.6104, 6.6104, 0.0], [8.263, 8.263, 1.6526], [6.6104, 6.6104, 3.3052], [8.263, 8.263, 4.9578], [6.6104, 6.6104, 6.6104], [8.263, 8.263, 8.263], [6.6104, 6.6104, 9.9156], [8.263, 8.263, 11.5682], [6.6104, 9.9156, 0.0], [8.263, 11.5682, 1.6526], [6.6104, 9.9156, 3.3052], [8.263, 11.5682, 4.9578], [6.6104, 9.9156, 6.6104], [8.263, 11.5682, 8.263], [6.6104, 9.9156, 9.9156], [8.263, 11.5682, 11.5682], [9.9156, 0.0, 0.0], [11.5682, 1.6526, 1.6526], [9.9156, 0.0, 3.3052], [11.5682, 1.6526, 4.9578], [9.9156, 0.0, 6.6104], [11.5682, 1.6526, 8.263], [9.9156, 0.0, 9.9156], [11.5682, 1.6526, 11.5682], [9.9156, 3.3052, 0.0], [11.5682, 4.9578, 1.6526], [9.9156, 3.3052, 3.3052], [11.5682, 4.9578, 4.9578], [9.9156, 3.3052, 6.6104], [11.5682, 4.9578, 8.263], [9.9156, 3.3052, 9.9156], [11.5682, 4.9578, 11.5682], [9.9156, 6.6104, 0.0], [11.5682, 8.263, 1.6526], [9.9156, 6.6104, 3.3052], [11.5682, 8.263, 4.9578], [9.9156, 6.6104, 6.6104], [11.5682, 8.263, 8.263], [9.9156, 6.6104, 9.9156], [11.5682, 8.263, 11.5682], [9.9156, 9.9156, 0.0], [11.5682, 11.5682, 1.6526], [9.9156, 9.9156, 3.3052], [11.5682, 11.5682, 4.9578], [9.9156, 9.9156, 6.6104], [11.5682, 11.5682, 8.263], [9.9156, 9.9156, 9.9156], [11.5682, 11.5682, 11.5682]]}, "relaxed_by_dft_angstrom": {"symbols": ["Ta", "Ta", "Ta", "Ta", "Ta", "Ta", "Ta", "Ta", "Ta", "Ta", "Ta", "Ta", "Ta", "Ta", "Ta", "Ta", "Ta", "Ta", "Ta", "Ta", "Ta", "Ta", "Ta", "Ta", "Ta", "Ta", "Ta", "Ta", "Ta", "Ta", "Ta", "Ta", "Ta", "Ta", "Ta", "Ta", "Ta", "Ta", "Ta", "Ta", "Ta", "Ta", "Ta", "Ta", "Ta", "Ta", "Ta", "Ta", "Ta", "Ta", "Ta", "Ta", "Ta", "Ta", "Ta", "Ta", "Ta", "Ta", "Ta", "Ta", "Ta", "Ta", "Ta", "Ta", "Ta", "Ta", "Ta", "Ta", "Ta", "Ta", "Ta", "Ta", "Ta", "Ta", "Ta", "Ta", "Ta", "Ta", "Ta", "Ta", "Ta", "Ta", "Ta", "Ta", "Ta", "Ta", "Ta", "Ta", "Ta", "Ta", "Ta", "Ta", "Ta", "Ta", "Ta", "Ta", "Ta", "Ta", "Ta", "Ta", "Ta", "Ta", "Ta", "Ta", "Ta", "Ta", "Ta", "Ta", "Ta", "Ta", "Ta", "Ta", "Ta", "Ta", "Ta", "Ta", "Ta", "Ta", "Ta", "Ta", "Ta", "Ta", "Ta", "Ta", "Ta", "Ta", "Ta", "Ta"], "cell": [[13.2208, 0.0, 0.0], [0.0, 13.2208, 0.0], [0.0, 0.0, 13.2208]], "positions": [[-0.0, -0.0, -0.0], [1.6526, 1.6526, 1.6526], [-0.0, -0.0, 3.3052], [1.6526, 1.6526, 4.9578], [-0.0, -0.0, 6.6104], [1.6526, 1.6526, 8.263], [-0.0, -0.0, 9.9156], [1.6526, 1.6526, 11.5682], [-0.0, 3.3052, -0.0], [1.6526, 4.9578, 1.6526], [-0.0, 3.3052, 3.3052], [1.6526, 4.9578, 4.9578], [-0.0, 3.3052, 6.6104], [1.6526, 4.9578, 8.263], [-0.0, 3.3052, 9.9156], [1.6526, 4.9578, 11.5682], [-0.0, 6.6104, -0.0], [1.6526, 8.263, 1.6526], [-0.0, 6.6104, 3.3052], [1.6526, 8.263, 4.9578], [-0.0, 6.6104, 6.6104], [1.6526, 8.263, 8.263], [-0.0, 6.6104, 9.9156], [1.6526, 8.263, 11.5682], [-0.0, 9.9156, -0.0], [1.6526, 11.5682, 1.6526], [-0.0, 9.9156, 3.3052], [1.6526, 11.5682, 4.9578], [-0.0, 9.9156, 6.6104], [1.6526, 11.5682, 8.263], [-0.0, 9.9156, 9.9156], [1.6526, 11.5682, 11.5682], [3.3052, -0.0, -0.0], [4.9578, 1.6526, 1.6526], [3.3052, -0.0, 3.3052], [4.9578, 1.6526, 4.9578], [3.3052, -0.0, 6.6104], [4.9578, 1.6526, 8.263], [3.3052, -0.0, 9.9156], [4.9578, 1.6526, 11.5682], [3.3052, 3.3052, -0.0], [4.9578, 4.9578, 1.6526], [3.3052, 3.3052, 3.3052], [4.9578, 4.9578, 4.9578], [3.3052, 3.3052, 6.6104], [4.9578, 4.9578, 8.263], [3.3052, 3.3052, 9.9156], [4.9578, 4.9578, 11.5682], [3.3052, 6.6104, -0.0], [4.9578, 8.263, 1.6526], [3.3052, 6.6104, 3.3052], [4.9578, 8.263, 4.9578], [3.3052, 6.6104, 6.6104], [4.9578, 8.263, 8.263], [3.3052, 6.6104, 9.9156], [4.9578, 8.263, 11.5682], [3.3052, 9.9156, -0.0], [4.9578, 11.5682, 1.6526], [3.3052, 9.9156, 3.3052], [4.9578, 11.5682, 4.9578], [3.3052, 9.9156, 6.6104], [4.9578, 11.5682, 8.263], [3.3052, 9.9156, 9.9156], [4.9578, 11.5682, 11.5682], [6.6104, -0.0, -0.0], [8.263, 1.6526, 1.6526], [6.6104, -0.0, 3.3052], [8.263, 1.6526, 4.9578], [6.6104, -0.0, 6.6104], [8.263, 1.6526, 8.263], [6.6104, -0.0, 9.9156], [8.263, 1.6526, 11.5682], [6.6104, 3.3052, -0.0], [8.263, 4.9578, 1.6526], [6.6104, 3.3052, 3.3052], [8.263, 4.9578, 4.9578], [6.6104, 3.3052, 6.6104], [8.263, 4.9578, 8.263], [6.6104, 3.3052, 9.9156], [8.263, 4.9578, 11.5682], [6.6104, 6.6104, -0.0], [8.263, 8.263, 1.6526], [6.6104, 6.6104, 3.3052], [8.263, 8.263, 4.9578], [6.6104, 6.6104, 6.6104], [8.263, 8.263, 8.263], [6.6104, 6.6104, 9.9156], [8.263, 8.263, 11.5682], [6.6104, 9.9156, -0.0], [8.263, 11.5682, 1.6526], [6.6104, 9.9156, 3.3052], [8.263, 11.5682, 4.9578], [6.6104, 9.9156, 6.6104], [8.263, 11.5682, 8.263], [6.6104, 9.9156, 9.9156], [8.263, 11.5682, 11.5682], [9.9156, -0.0, -0.0], [11.5682, 1.6526, 1.6526], [9.9156, -0.0, 3.3052], [11.5682, 1.6526, 4.9578], [9.9156, -0.0, 6.6104], [11.5682, 1.6526, 8.263], [9.9156, -0.0, 9.9156], [11.5682, 1.6526, 11.5682], [9.9156, 3.3052, -0.0], [11.5682, 4.9578, 1.6526], [9.9156, 3.3052, 3.3052], [11.5682, 4.9578, 4.9578], [9.9156, 3.3052, 6.6104], [11.5682, 4.9578, 8.263], [9.9156, 3.3052, 9.9156], [11.5682, 4.9578, 11.5682], [9.9156, 6.6104, -0.0], [11.5682, 8.263, 1.6526], [9.9156, 6.6104, 3.3052], [11.5682, 8.263, 4.9578], [9.9156, 6.6104, 6.6104], [11.5682, 8.263, 8.263], [9.9156, 6.6104, 9.9156], [11.5682, 8.263, 11.5682], [9.9156, 9.9156, -0.0], [11.5682, 11.5682, 1.6526], [9.9156, 9.9156, 3.3052], [11.5682, 11.5682, 4.9578], [9.9156, 9.9156, 6.6104], [11.5682, 11.5682, 8.263], [9.9156, 9.9156, 9.9156], [11.5682, 11.5682, 11.5682]]}}, {"cell": "grain with one Fe", "site": "in place of one Ta, 14 neighbours at 2.78–3.33 Å and the next at 4.66, +1.8 µB", "energy_from_the_grain_eV": 0.0, "dft_version": "0.2.0", "k_mesh": [4, 4, 4], "energy_eV": -1267413.686660759, "stress_GPa": [[0.5836, -0.0, 0.0], [-0.0, 0.5836, -0.0], [0.0, -0.0, 0.5836]], "total_site_moment_bohr_magnetons": 0.82, "start_made_by": "relaxation in the learned potential PET-OMat", "start_angstrom": {"symbols": ["Fe", "Ta", "Ta", "Ta", "Ta", "Ta", "Ta", "Ta", "Ta", "Ta", "Ta", "Ta", "Ta", "Ta", "Ta", "Ta", "Ta", "Ta", "Ta", "Ta", "Ta", "Ta", "Ta", "Ta", "Ta", "Ta", "Ta", "Ta", "Ta", "Ta", "Ta", "Ta", "Ta", "Ta", "Ta", "Ta", "Ta", "Ta", "Ta", "Ta", "Ta", "Ta", "Ta", "Ta", "Ta", "Ta", "Ta", "Ta", "Ta", "Ta", "Ta", "Ta", "Ta", "Ta", "Ta", "Ta", "Ta", "Ta", "Ta", "Ta", "Ta", "Ta", "Ta", "Ta", "Ta", "Ta", "Ta", "Ta", "Ta", "Ta", "Ta", "Ta", "Ta", "Ta", "Ta", "Ta", "Ta", "Ta", "Ta", "Ta", "Ta", "Ta", "Ta", "Ta", "Ta", "Ta", "Ta", "Ta", "Ta", "Ta", "Ta", "Ta", "Ta", "Ta", "Ta", "Ta", "Ta", "Ta", "Ta", "Ta", "Ta", "Ta", "Ta", "Ta", "Ta", "Ta", "Ta", "Ta", "Ta", "Ta", "Ta", "Ta", "Ta", "Ta", "Ta", "Ta", "Ta", "Ta", "Ta", "Ta", "Ta", "Ta", "Ta", "Ta", "Ta", "Ta", "Ta", "Ta"], "cell": [[13.2208, 0.0, 0.0], [0.0, 13.2208, 0.0], [0.0, 0.0, 13.2208]], "positions": [[0.000457, 0.001355, 0.004553], [1.598191, 1.599089, 1.602286], [0.000457, 0.001355, 3.337203], [1.65455, 1.655448, 4.94815], [0.000457, 0.001355, 6.614953], [1.65455, 1.655448, 8.281756], [0.000457, 0.001355, 9.892702], [1.598191, 1.599089, 11.627619], [0.000457, 3.334006, 0.004553], [1.65455, 4.944952, 1.658645], [0.000457, 3.294719, 3.297916], [1.652478, 4.958476, 4.961673], [0.000457, 3.299211, 6.614953], [1.652478, 4.958476, 8.268232], [0.000457, 3.294719, 9.931989], [1.65455, 4.944952, 11.57126], [0.000457, 6.611755, 0.004553], [1.65455, 8.278558, 1.658645], [0.000457, 6.611755, 3.302408], [1.652478, 8.265035, 4.961673], [0.000457, 6.611755, 6.614953], [1.652478, 8.265035, 8.268232], [0.000457, 6.611755, 9.927497], [1.65455, 8.278558, 11.57126], [0.000457, 9.889505, 0.004553], [1.598191, 11.624422, 1.602286], [0.000457, 9.928792, 3.297916], [1.65455, 11.568063, 4.94815], [0.000457, 9.9243, 6.614953], [1.65455, 11.568063, 8.281756], [0.000457, 9.928792, 9.931989], [1.598191, 11.624422, 11.627619], [3.333108, 0.001355, 0.004553], [4.944054, 1.655448, 1.658645], [3.293821, 0.001355, 3.297916], [4.957578, 1.653376, 4.961673], [3.298313, 0.001355, 6.614953], [4.957578, 1.653376, 8.268232], [3.293821, 0.001355, 9.931989], [4.944054, 1.655448, 11.57126], [3.293821, 3.294719, 0.004553], [4.957578, 4.958476, 1.656574], [3.291856, 3.292754, 3.295951], [4.956503, 4.957401, 4.960599], [3.302379, 3.303277, 6.614953], [4.956503, 4.957401, 8.269307], [3.291856, 3.292754, 9.933954], [4.957578, 4.958476, 11.573332], [3.298313, 6.611755, 0.004553], [4.957578, 8.265035, 1.656574], [3.302379, 6.611755, 3.306474], [4.956503, 8.266109, 4.960599], [3.309575, 6.611755, 6.614953], [4.956503, 8.266109, 8.269307], [3.302379, 6.611755, 9.923431], [4.957578, 8.265035, 11.573332], [3.293821, 9.928792, 0.004553], [4.944054, 11.568063, 1.658645], [3.291856, 9.930757, 3.295951], [4.957578, 11.570134, 4.961673], [3.302379, 9.920234, 6.614953], [4.957578, 11.570134, 8.268232], [3.291856, 9.930757, 9.933954], [4.944054, 11.568063, 11.57126], [6.610857, 0.001355, 0.004553], [8.27766, 1.655448, 1.658645], [6.610857, 0.001355, 3.302408], [8.264137, 1.653376, 4.961673], [6.610857, 0.001355, 6.614953], [8.264137, 1.653376, 8.268232], [6.610857, 0.001355, 9.927497], [8.27766, 1.655448, 11.57126], [6.610857, 3.299211, 0.004553], [8.264137, 4.958476, 1.656574], [6.610857, 3.303277, 3.306474], [8.265211, 4.957401, 4.960599], [6.610857, 3.310473, 6.614953], [8.265211, 4.957401, 8.269307], [6.610857, 3.303277, 9.923431], [8.264137, 4.958476, 11.573332], [6.610857, 6.611755, 0.004553], [8.264137, 8.265035, 1.656574], [6.610857, 6.611755, 3.31367], [8.265211, 8.266109, 4.960599], [6.610857, 6.611755, 6.614953], [8.265211, 8.266109, 8.269307], [6.610857, 6.611755, 9.916235], [8.264137, 8.265035, 11.573332], [6.610857, 9.9243, 0.004553], [8.27766, 11.568063, 1.658645], [6.610857, 9.920234, 3.306474], [8.264137, 11.570134, 4.961673], [6.610857, 9.913038, 6.614953], [8.264137, 11.570134, 8.268232], [6.610857, 9.920234, 9.923431], [8.27766, 11.568063, 11.57126], [9.888606, 0.001355, 0.004553], [11.623524, 1.599089, 1.602286], [9.927894, 0.001355, 3.297916], [11.567165, 1.655448, 4.94815], [9.923402, 0.001355, 6.614953], [11.567165, 1.655448, 8.281756], [9.927894, 0.001355, 9.931989], [11.623524, 1.599089, 11.627619], [9.927894, 3.294719, 0.004553], [11.567165, 4.944952, 1.658645], [9.929859, 3.292754, 3.295951], [11.569236, 4.958476, 4.961673], [9.919336, 3.303277, 6.614953], [11.569236, 4.958476, 8.268232], [9.929859, 3.292754, 9.933954], [11.567165, 4.944952, 11.57126], [9.923402, 6.611755, 0.004553], [11.567165, 8.278558, 1.658645], [9.919336, 6.611755, 3.306474], [11.569236, 8.265035, 4.961673], [9.91214, 6.611755, 6.614953], [11.569236, 8.265035, 8.268232], [9.919336, 6.611755, 9.923431], [11.567165, 8.278558, 11.57126], [9.927894, 9.928792, 0.004553], [11.623524, 11.624422, 1.602286], [9.929859, 9.930757, 3.295951], [11.567165, 11.568063, 4.94815], [9.919336, 9.920234, 6.614953], [11.567165, 11.568063, 8.281756], [9.929859, 9.930757, 9.933954], [11.623524, 11.624422, 11.627619]]}, "relaxed_by_dft_angstrom": {"symbols": ["Fe", "Ta", "Ta", "Ta", "Ta", "Ta", "Ta", "Ta", "Ta", "Ta", "Ta", "Ta", "Ta", "Ta", "Ta", "Ta", "Ta", "Ta", "Ta", "Ta", "Ta", "Ta", "Ta", "Ta", "Ta", "Ta", "Ta", "Ta", "Ta", "Ta", "Ta", "Ta", "Ta", "Ta", "Ta", "Ta", "Ta", "Ta", "Ta", "Ta", "Ta", "Ta", "Ta", "Ta", "Ta", "Ta", "Ta", "Ta", "Ta", "Ta", "Ta", "Ta", "Ta", "Ta", "Ta", "Ta", "Ta", "Ta", "Ta", "Ta", "Ta", "Ta", "Ta", "Ta", "Ta", "Ta", "Ta", "Ta", "Ta", "Ta", "Ta", "Ta", "Ta", "Ta", "Ta", "Ta", "Ta", "Ta", "Ta", "Ta", "Ta", "Ta", "Ta", "Ta", "Ta", "Ta", "Ta", "Ta", "Ta", "Ta", "Ta", "Ta", "Ta", "Ta", "Ta", "Ta", "Ta", "Ta", "Ta", "Ta", "Ta", "Ta", "Ta", "Ta", "Ta", "Ta", "Ta", "Ta", "Ta", "Ta", "Ta", "Ta", "Ta", "Ta", "Ta", "Ta", "Ta", "Ta", "Ta", "Ta", "Ta", "Ta", "Ta", "Ta", "Ta", "Ta", "Ta", "Ta"], "cell": [[13.2208, 0.0, 0.0], [0.0, 13.2208, 0.0], [0.0, 0.0, 13.2208]], "positions": [[0.000457, 0.001355, 0.004553], [1.604044, 1.604942, 1.60814], [0.000457, 0.001355, 3.336616], [1.65173, 1.652628, 4.948364], [0.000457, 0.001355, 6.614953], [1.65173, 1.652628, 8.281541], [0.000457, 0.001355, 9.89329], [1.604044, 1.604942, 11.621766], [0.000457, 3.333418, 0.004553], [1.65173, 4.945167, 1.655826], [0.000457, 3.293953, 3.29715], [1.653157, 4.956029, 4.959226], [0.000457, 3.299688, 6.614953], [1.653157, 4.956029, 8.270679], [0.000457, 3.293953, 9.932755], [1.65173, 4.945167, 11.57408], [0.000457, 6.611755, 0.004553], [1.65173, 8.278344, 1.655826], [0.000457, 6.611755, 3.302885], [1.653157, 8.267482, 4.959226], [0.000457, 6.611755, 6.614953], [1.653157, 8.267482, 8.270679], [0.000457, 6.611755, 9.92702], [1.65173, 8.278344, 11.57408], [0.000457, 9.890092, 0.004553], [1.604044, 11.618568, 1.60814], [0.000457, 9.929558, 3.29715], [1.65173, 11.570882, 4.948364], [0.000457, 9.923823, 6.614953], [1.65173, 11.570882, 8.281541], [0.000457, 9.929558, 9.932755], [1.604044, 11.618568, 11.621766], [3.33252, 0.001355, 0.004553], [4.944269, 1.652628, 1.655826], [3.293055, 0.001355, 3.29715], [4.955131, 1.654055, 4.959226], [3.29879, 0.001355, 6.614953], [4.955131, 1.654055, 8.270679], [3.293055, 0.001355, 9.932755], [4.944269, 1.652628, 11.57408], [3.293055, 3.293953, 0.004553], [4.955131, 4.956029, 1.657252], [3.291284, 3.292182, 3.29538], [4.957568, 4.958466, 4.961663], [3.30012, 3.301018, 6.614953], [4.957568, 4.958466, 8.268242], [3.291284, 3.292182, 9.934526], [4.955131, 4.956029, 11.572653], [3.29879, 6.611755, 0.004553], [4.955131, 8.267482, 1.657252], [3.30012, 6.611755, 3.304216], [4.957568, 8.265045, 4.961663], [3.302504, 6.611755, 6.614953], [4.957568, 8.265045, 8.268242], [3.30012, 6.611755, 9.92569], [4.955131, 8.267482, 11.572653], [3.293055, 9.929558, 0.004553], [4.944269, 11.570882, 1.655826], [3.291284, 9.931328, 3.29538], [4.955131, 11.569456, 4.959226], [3.30012, 9.922492, 6.614953], [4.955131, 11.569456, 8.270679], [3.291284, 9.931328, 9.934526], [4.944269, 11.570882, 11.57408], [6.610857, 0.001355, 0.004553], [8.277446, 1.652628, 1.655826], [6.610857, 0.001355, 3.302885], [8.266584, 1.654055, 4.959226], [6.610857, 0.001355, 6.614953], [8.266584, 1.654055, 8.270679], [6.610857, 0.001355, 9.92702], [8.277446, 1.652628, 11.57408], [6.610857, 3.299688, 0.004553], [8.266584, 4.956029, 1.657252], [6.610857, 3.301018, 3.304216], [8.264147, 4.958466, 4.961663], [6.610857, 3.303402, 6.614953], [8.264147, 4.958466, 8.268242], [6.610857, 3.301018, 9.92569], [8.266584, 4.956029, 11.572653], [6.610857, 6.611755, 0.004553], [8.266584, 8.267482, 1.657252], [6.610857, 6.611755, 3.306599], [8.264147, 8.265045, 4.961663], [6.610857, 6.611755, 6.614953], [8.264147, 8.265045, 8.268242], [6.610857, 6.611755, 9.923306], [8.266584, 8.267482, 11.572653], [6.610857, 9.923823, 0.004553], [8.277446, 11.570882, 1.655826], [6.610857, 9.922492, 3.304216], [8.266584, 11.569456, 4.959226], [6.610857, 9.920109, 6.614953], [8.266584, 11.569456, 8.270679], [6.610857, 9.922492, 9.92569], [8.277446, 11.570882, 11.57408], [9.889194, 0.001355, 0.004553], [11.61767, 1.604942, 1.60814], [9.92866, 0.001355, 3.29715], [11.569984, 1.652628, 4.948364], [9.922925, 0.001355, 6.614953], [11.569984, 1.652628, 8.281541], [9.92866, 0.001355, 9.932755], [11.61767, 1.604942, 11.621766], [9.92866, 3.293953, 0.004553], [11.569984, 4.945167, 1.655826], [9.93043, 3.292182, 3.29538], [11.568558, 4.956029, 4.959226], [9.921594, 3.301018, 6.614953], [11.568558, 4.956029, 8.270679], [9.93043, 3.292182, 9.934526], [11.569984, 4.945167, 11.57408], [9.922925, 6.611755, 0.004553], [11.569984, 8.278344, 1.655826], [9.921594, 6.611755, 3.304216], [11.568558, 8.267482, 4.959226], [9.919211, 6.611755, 6.614953], [11.568558, 8.267482, 8.270679], [9.921594, 6.611755, 9.92569], [11.569984, 8.278344, 11.57408], [9.92866, 9.929558, 0.004553], [11.61767, 11.618568, 1.60814], [9.93043, 9.931328, 3.29538], [11.569984, 11.570882, 4.948364], [9.921594, 9.922492, 6.614953], [11.569984, 11.570882, 8.281541], [9.93043, 9.931328, 9.934526], [11.61767, 11.618568, 11.621766]]}}, {"cell": "clean Σ11(332) tilt boundary", "k_mesh": [4, 6, 1], "energy_eV": -795537.3763485311, "stress_GPa": [[-1.1712, 0.0, -0.0], [0.0, -0.2354, -0.0], [-0.0, -0.0, 0.5971]], "total_site_moment_bohr_magnetons": 0.0, "start_made_by": "relaxation in the learned potential PET-OMat", "start_angstrom": {"symbols": ["Ta", "Ta", "Ta", "Ta", "Ta", "Ta", "Ta", "Ta", "Ta", "Ta", "Ta", "Ta", "Ta", "Ta", "Ta", "Ta", "Ta", "Ta", "Ta", "Ta", "Ta", "Ta", "Ta", "Ta", "Ta", "Ta", "Ta", "Ta", "Ta", "Ta", "Ta", "Ta", "Ta", "Ta", "Ta", "Ta", "Ta", "Ta", "Ta", "Ta", "Ta", "Ta", "Ta", "Ta", "Ta", "Ta", "Ta", "Ta", "Ta", "Ta", "Ta", "Ta", "Ta", "Ta", "Ta", "Ta", "Ta", "Ta", "Ta", "Ta", "Ta", "Ta", "Ta", "Ta", "Ta", "Ta", "Ta", "Ta", "Ta", "Ta", "Ta", "Ta", "Ta", "Ta", "Ta", "Ta", "Ta", "Ta", "Ta", "Ta"], "cell": [[9.348517, -0.0, 0.0], [0.0, 5.481054, 0.0], [0.0, 0.0, 28.438871]], "positions": [[5.85317, 3.288017, 21.998238], [8.190299, 1.697845, 22.157247], [5.85317, 0.303761, 23.309575], [8.190299, 4.204985, 23.75922], [5.85317, 2.772866, 24.645534], [8.190299, 1.244891, 25.220324], [5.85317, 5.255271, 26.006333], [8.190299, 3.755041, 26.669525], [5.85317, 2.259734, 27.398179], [8.190299, 0.774273, 28.089296], [1.178911, 4.753083, 0.368578], [3.51604, 3.267622, 1.059695], [1.178911, 1.772315, 1.788349], [3.51604, 0.272085, 2.45154], [1.178911, 4.282465, 3.23755], [3.51604, 2.75449, 3.81234], [1.178911, 1.322371, 4.698653], [3.51604, 5.223596, 5.148298], [1.178911, 3.829511, 6.300626], [3.51604, 2.239339, 6.459635], [5.85317, 0.54749, 20.679071], [3.51604, 4.438372, 20.520062], [5.85317, 3.044288, 19.367734], [3.51604, 1.464458, 18.918089], [5.85317, 0.032339, 18.031776], [3.51604, 3.985418, 17.456985], [5.85317, 2.514744, 16.670976], [3.51604, 1.014514, 16.007784], [5.85317, 5.000261, 15.27913], [3.51604, 3.5148, 14.588013], [5.85317, 2.012556, 13.86986], [3.51604, 0.527095, 13.178743], [5.85317, 4.512842, 12.450089], [3.51604, 3.012612, 11.786898], [5.85317, 1.541938, 11.000888], [3.51604, 5.495017, 10.426098], [5.85317, 4.062898, 9.539785], [3.51604, 2.483068, 9.09014], [5.85317, 1.088984, 7.937812], [3.51604, 4.979866, 7.778803], [1.178911, 3.288017, 21.998238], [3.51604, 1.697845, 22.157247], [1.178911, 0.303761, 23.309575], [3.51604, 4.204985, 23.75922], [1.178911, 2.772866, 24.645534], [3.51604, 1.244891, 25.220324], [1.178911, 5.255271, 26.006333], [3.51604, 3.755041, 26.669525], [1.178911, 2.259734, 27.398179], [3.51604, 0.774273, 28.089296], [5.85317, 4.753083, 0.368578], [8.190299, 3.267622, 1.059695], [5.85317, 1.772315, 1.788349], [8.190299, 0.272085, 2.45154], [5.85317, 4.282465, 3.23755], [8.190299, 2.75449, 3.81234], [5.85317, 1.322371, 4.698653], [8.190299, 5.223596, 5.148298], [5.85317, 3.829511, 6.300626], [8.190299, 2.239339, 6.459635], [1.178911, 0.54749, 20.679071], [8.190299, 4.438372, 20.520062], [1.178911, 3.044288, 19.367734], [8.190299, 1.464458, 18.918089], [1.178911, 0.032339, 18.031776], [8.190299, 3.985418, 17.456985], [1.178911, 2.514744, 16.670976], [8.190299, 1.014514, 16.007784], [1.178911, 5.000261, 15.27913], [8.190299, 3.5148, 14.588013], [1.178911, 2.012556, 13.86986], [8.190299, 0.527095, 13.178743], [1.178911, 4.512842, 12.450089], [8.190299, 3.012612, 11.786898], [1.178911, 1.541938, 11.000888], [8.190299, 5.495017, 10.426098], [1.178911, 4.062898, 9.539785], [8.190299, 2.483068, 9.09014], [1.178911, 1.088984, 7.937812], [8.190299, 4.979866, 7.778803]]}, "relaxed_by_dft_angstrom": {"symbols": ["Ta", "Ta", "Ta", "Ta", "Ta", "Ta", "Ta", "Ta", "Ta", "Ta", "Ta", "Ta", "Ta", "Ta", "Ta", "Ta", "Ta", "Ta", "Ta", "Ta", "Ta", "Ta", "Ta", "Ta", "Ta", "Ta", "Ta", "Ta", "Ta", "Ta", "Ta", "Ta", "Ta", "Ta", "Ta", "Ta", "Ta", "Ta", "Ta", "Ta", "Ta", "Ta", "Ta", "Ta", "Ta", "Ta", "Ta", "Ta", "Ta", "Ta", "Ta", "Ta", "Ta", "Ta", "Ta", "Ta", "Ta", "Ta", "Ta", "Ta", "Ta", "Ta", "Ta", "Ta", "Ta", "Ta", "Ta", "Ta", "Ta", "Ta", "Ta", "Ta", "Ta", "Ta", "Ta", "Ta", "Ta", "Ta", "Ta", "Ta"], "cell": [[9.348517, 0.0, 0.0], [0.0, 5.481054, 0.0], [0.0, 0.0, 28.438871]], "positions": [[5.85317, 3.276907, 22.007312], [8.190299, 1.690925, 22.125969], [5.85317, 0.286751, 23.280063], [8.190299, 4.209502, 23.778379], [5.85317, 2.76092, 24.634595], [8.190299, 1.24872, 25.24678], [5.85317, 5.25203, 25.992654], [8.190299, 3.761861, 26.69059], [5.85317, 2.259478, 27.392755], [8.190299, 0.776285, 28.102519], [1.178911, 4.751072, 0.355355], [3.51604, 3.267878, 1.065118], [1.178911, 1.765496, 1.767283], [3.51604, 0.275326, 2.46522], [1.178911, 4.278636, 3.211094], [3.51604, 2.766436, 3.823278], [1.178911, 1.317854, 4.679494], [3.51604, 5.240605, 5.17781], [1.178911, 3.836431, 6.331905], [3.51604, 2.250449, 6.450561], [5.85317, 0.53638, 20.669997], [3.51604, 4.431452, 20.55134], [5.85317, 3.027278, 19.397246], [3.51604, 1.468975, 18.89893], [5.85317, 0.020393, 18.042714], [3.51604, 3.989247, 17.430529], [5.85317, 2.511503, 16.684655], [3.51604, 1.021334, 15.986719], [5.85317, 5.000005, 15.284554], [3.51604, 3.516812, 14.57479], [5.85317, 2.010545, 13.883083], [3.51604, 0.527351, 13.17332], [5.85317, 4.506023, 12.471155], [3.51604, 3.015853, 11.773218], [5.85317, 1.538109, 11.027344], [3.51604, 5.506963, 10.41516], [5.85317, 4.058381, 9.558944], [3.51604, 2.500078, 9.060628], [5.85317, 1.095904, 7.906533], [3.51604, 4.990976, 7.787877], [1.178911, 3.276907, 22.007312], [3.51604, 1.690925, 22.125969], [1.178911, 0.286751, 23.280063], [3.51604, 4.209502, 23.778379], [1.178911, 2.76092, 24.634595], [3.51604, 1.24872, 25.24678], [1.178911, 5.25203, 25.992654], [3.51604, 3.761861, 26.69059], [1.178911, 2.259478, 27.392755], [3.51604, 0.776285, 28.102519], [5.85317, 4.751072, 0.355355], [8.190299, 3.267878, 1.065118], [5.85317, 1.765496, 1.767283], [8.190299, 0.275326, 2.46522], [5.85317, 4.278636, 3.211094], [8.190299, 2.766436, 3.823278], [5.85317, 1.317854, 4.679494], [8.190299, 5.240605, 5.17781], [5.85317, 3.836431, 6.331905], [8.190299, 2.250449, 6.450561], [1.178911, 0.53638, 20.669997], [8.190299, 4.431452, 20.55134], [1.178911, 3.027278, 19.397246], [8.190299, 1.468975, 18.89893], [1.178911, 0.020393, 18.042714], [8.190299, 3.989247, 17.430529], [1.178911, 2.511503, 16.684655], [8.190299, 1.021334, 15.986719], [1.178911, 5.000005, 15.284554], [8.190299, 3.516812, 14.57479], [1.178911, 2.010545, 13.883083], [8.190299, 0.527351, 13.17332], [1.178911, 4.506023, 12.471155], [8.190299, 3.015853, 11.773218], [1.178911, 1.538109, 11.027344], [8.190299, 5.506963, 10.41516], [1.178911, 4.058381, 9.558944], [8.190299, 2.500078, 9.060628], [1.178911, 1.095904, 7.906533], [8.190299, 4.990976, 7.787877]]}}, {"cell": "Σ11(332) tilt boundary with one Fe", "site": "in place of one Ta, 0.1 Å from site 1, with like sites only 3.05 Å apart, 12 neighbours at 2.54–3.27 Å and the next at 4.31, +2.4 µB", "energy_from_the_grain_eV": -0.56, "dft_version": "0.2.0", "k_mesh": [4, 6, 1], "energy_eV": -790079.1380506183, "stress_GPa": [[-0.2502, -0.0, -0.0], [-0.0, 0.7826, -0.0814], [-0.0, -0.0814, 1.8116]], "total_site_moment_bohr_magnetons": 2.37, "start_made_by": "relaxation in the learned potential PET-OMat", "start_angstrom": {"symbols": ["Ta", "Ta", "Ta", "Ta", "Ta", "Ta", "Ta", "Ta", "Ta", "Ta", "Ta", "Ta", "Ta", "Ta", "Ta", "Ta", "Ta", "Ta", "Ta", "Ta", "Ta", "Ta", "Ta", "Ta", "Ta", "Ta", "Ta", "Ta", "Ta", "Ta", "Ta", "Ta", "Ta", "Ta", "Ta", "Ta", "Ta", "Ta", "Ta", "Ta", "Ta", "Ta", "Ta", "Ta", "Ta", "Ta", "Ta", "Ta", "Ta", "Ta", "Ta", "Ta", "Ta", "Ta", "Ta", "Ta", "Ta", "Ta", "Ta", "Fe", "Ta", "Ta", "Ta", "Ta", "Ta", "Ta", "Ta", "Ta", "Ta", "Ta", "Ta", "Ta", "Ta", "Ta", "Ta", "Ta", "Ta", "Ta", "Ta", "Ta"], "cell": [[9.348517, 0.0, 0.0], [0.0, 5.481054, 0.0], [0.0, 0.0, 28.438871]], "positions": [[5.856386, 3.245852, 21.996447], [8.193998, 1.655993, 22.189832], [5.857516, 0.238447, 23.275301], [8.193998, 4.168205, 23.814176], [5.857854, 2.711708, 24.644034], [8.193998, 1.207737, 25.28263], [5.859132, 5.203162, 26.01257], [8.193998, 3.716444, 26.727421], [5.860578, 2.209801, 27.425838], [8.193998, 0.728744, 28.144119], [1.177416, 4.700426, 0.395561], [3.51974, 3.211063, 1.095854], [1.169683, 1.71891, 1.81579], [3.51974, 0.213949, 2.493852], [1.169068, 4.218241, 3.270399], [3.51974, 2.684089, 3.831089], [1.18513, 1.253313, 4.73974], [3.51974, 5.154231, 5.185831], [0.996032, 3.710872, 6.419673], [3.51974, 2.233585, 6.429368], [5.85682, 0.575266, 20.653047], [3.51974, 4.464989, 20.598344], [5.857947, 3.085344, 19.376492], [3.51974, 1.516443, 18.90823], [5.858304, 0.075673, 18.021916], [3.51974, 4.033659, 17.425472], [5.85915, 2.564075, 16.662069], [3.51974, 1.068831, 15.972925], [5.860336, 5.053347, 15.261544], [3.51974, 3.567602, 14.553614], [5.862642, 2.064649, 13.85535], [3.51974, 0.579571, 13.151214], [5.866466, 4.558117, 12.442975], [3.51974, 3.072439, 11.743746], [5.872511, 1.59622, 11.004098], [3.51974, 5.568625, 10.383149], [5.870775, 4.100331, 9.542717], [3.51974, 2.538188, 9.023315], [5.857179, 1.143356, 7.929539], [3.51974, 5.009278, 7.773614], [1.183093, 3.245852, 21.996447], [3.51974, 1.652854, 22.193957], [1.181964, 0.238447, 23.275301], [3.51974, 4.166316, 23.813509], [1.181625, 2.711708, 24.644034], [3.51974, 1.204448, 25.282584], [1.180348, 5.203162, 26.01257], [3.51974, 3.714243, 26.723169], [1.178901, 2.209801, 27.425838], [3.51974, 0.722057, 28.133913], [5.862063, 4.700426, 0.395561], [8.193998, 3.210746, 1.125935], [5.869797, 1.71891, 1.81579], [8.193998, 0.221914, 2.511772], [5.870412, 4.218241, 3.270399], [8.193998, 2.719688, 3.961493], [5.85435, 1.253313, 4.73974], [8.193998, 5.272057, 5.186412], [6.043447, 3.710872, 6.419673], [8.193998, 2.261818, 6.390442], [1.18266, 0.575266, 20.653047], [8.193998, 4.465882, 20.596486], [1.181533, 3.085344, 19.376492], [8.193998, 1.51704, 18.905855], [1.181175, 0.075673, 18.021916], [8.193998, 4.035654, 17.421588], [1.180329, 2.564075, 16.662069], [8.193998, 1.072416, 15.967564], [1.179144, 5.053347, 15.261544], [8.193998, 3.57158, 14.541071], [1.176838, 2.064649, 13.85535], [8.193998, 0.589853, 13.128464], [1.173014, 4.558117, 12.442975], [8.193998, 3.07277, 11.689038], [1.166969, 1.59622, 11.004098], [8.193998, 5.5875, 10.338366], [1.168705, 4.100331, 9.542717], [8.193998, 2.594315, 8.83705], [1.182301, 1.143356, 7.929539], [8.193998, 5.137312, 7.740025]]}, "relaxed_by_dft_angstrom": {"symbols": ["Ta", "Ta", "Ta", "Ta", "Ta", "Ta", "Ta", "Ta", "Ta", "Ta", "Ta", "Ta", "Ta", "Ta", "Ta", "Ta", "Ta", "Ta", "Ta", "Ta", "Ta", "Ta", "Ta", "Ta", "Ta", "Ta", "Ta", "Ta", "Ta", "Ta", "Ta", "Ta", "Ta", "Ta", "Ta", "Ta", "Ta", "Ta", "Ta", "Ta", "Ta", "Ta", "Ta", "Ta", "Ta", "Ta", "Ta", "Ta", "Ta", "Ta", "Ta", "Ta", "Ta", "Ta", "Ta", "Ta", "Ta", "Ta", "Ta", "Fe", "Ta", "Ta", "Ta", "Ta", "Ta", "Ta", "Ta", "Ta", "Ta", "Ta", "Ta", "Ta", "Ta", "Ta", "Ta", "Ta", "Ta", "Ta", "Ta", "Ta"], "cell": [[9.348517, 0.0, 0.0], [0.0, 5.481054, 0.0], [0.0, 0.0, 28.438871]], "positions": [[5.855554, 3.263096, 22.005059], [8.193998, 1.676832, 22.162241], [5.856989, 0.259413, 23.283517], [8.193998, 4.181374, 23.811168], [5.856047, 2.728588, 24.647904], [8.193998, 1.218633, 25.276786], [5.858434, 5.215353, 26.016844], [8.193998, 3.727759, 26.721135], [5.857835, 2.222824, 27.427149], [8.193998, 0.740525, 28.131838], [1.180047, 4.714058, 0.396494], [3.51974, 3.222716, 1.103767], [1.175545, 1.731353, 1.821586], [3.51974, 0.227607, 2.493957], [1.166685, 4.227047, 3.276763], [3.51974, 2.706242, 3.850835], [1.17003, 1.26708, 4.755408], [3.51974, 5.201926, 5.173186], [1.077227, 3.781597, 6.370365], [3.51974, 2.318628, 6.453457], [5.856134, 0.556717, 20.663381], [3.51974, 4.447773, 20.580532], [5.858517, 3.058245, 19.385763], [3.51974, 1.495354, 18.898098], [5.856793, 0.053376, 18.028603], [3.51974, 4.019329, 17.419021], [5.856958, 2.547598, 16.667583], [3.51974, 1.059215, 15.971366], [5.859574, 5.040503, 15.261371], [3.51974, 3.558178, 14.552484], [5.861023, 2.0583, 13.854044], [3.51974, 0.571767, 13.146751], [5.863061, 4.551889, 12.436815], [3.51974, 3.054905, 11.749031], [5.864405, 1.578651, 10.990578], [3.51974, 5.540563, 10.388936], [5.873023, 4.078844, 9.522433], [3.51974, 2.534384, 9.042071], [5.891861, 1.138941, 7.916053], [3.51974, 5.06529, 7.766872], [1.183926, 3.263096, 22.005059], [3.51974, 1.67279, 22.171054], [1.18249, 0.259413, 23.283517], [3.51974, 4.181911, 23.81131], [1.183433, 2.728588, 24.647904], [3.51974, 1.217162, 25.283077], [1.181046, 5.215353, 26.016844], [3.51974, 3.726387, 26.723348], [1.181644, 2.222824, 27.427149], [3.51974, 0.735911, 28.136901], [5.859433, 4.714058, 0.396494], [8.193998, 3.225606, 1.115647], [5.863935, 1.731353, 1.821586], [8.193998, 0.235106, 2.508709], [5.872795, 4.227047, 3.276763], [8.193998, 2.7202, 3.913398], [5.869449, 1.26708, 4.755408], [8.193998, 5.234289, 5.171417], [5.962252, 3.781597, 6.370365], [8.193998, 2.205395, 6.411179], [1.183346, 0.556717, 20.663381], [8.193998, 4.448497, 20.583494], [1.180962, 3.058245, 19.385763], [8.193998, 1.492219, 18.90007], [1.182687, 0.053376, 18.028603], [8.193998, 4.016885, 17.419085], [1.182521, 2.547598, 16.667583], [8.193998, 1.060934, 15.971628], [1.179906, 5.040503, 15.261371], [8.193998, 3.562749, 14.551673], [1.178456, 2.0583, 13.854044], [8.193998, 0.577028, 13.137713], [1.176419, 4.551889, 12.436815], [8.193998, 3.055679, 11.715864], [1.175075, 1.578651, 10.990578], [8.193998, 5.563916, 10.355807], [1.166457, 4.078844, 9.522433], [8.193998, 2.543733, 8.925363], [1.147619, 1.138941, 7.916053], [8.193998, 5.046008, 7.750991]]}}, {"cell": "Σ11(332) tilt boundary with one Fe", "site": "interstitial, 10 neighbours at 2.27–3.19 Å and the next at 3.55", "energy_from_the_grain_eV": -0.362, "dft_version": "0.2.0", "k_mesh": [4, 6, 1], "energy_eV": -800023.1311496086, "stress_GPa": [[-1.8607, -0.0, -0.0], [-0.0, -1.1414, 0.2797], [-0.0, 0.2797, -2.3054]], "total_site_moment_bohr_magnetons": 0.07, "start_made_by": "relaxation in the learned potential PET-OMat", "start_angstrom": {"symbols": ["Ta", "Ta", "Ta", "Ta", "Ta", "Ta", "Ta", "Ta", "Ta", "Ta", "Ta", "Ta", "Ta", "Ta", "Ta", "Ta", "Ta", "Ta", "Ta", "Ta", "Ta", "Ta", "Ta", "Ta", "Ta", "Ta", "Ta", "Ta", "Ta", "Ta", "Ta", "Ta", "Ta", "Ta", "Ta", "Ta", "Ta", "Ta", "Ta", "Ta", "Ta", "Ta", "Ta", "Ta", "Ta", "Ta", "Ta", "Ta", "Ta", "Ta", "Ta", "Ta", "Ta", "Ta", "Ta", "Ta", "Ta", "Ta", "Ta", "Ta", "Ta", "Ta", "Ta", "Ta", "Ta", "Ta", "Ta", "Ta", "Ta", "Ta", "Ta", "Ta", "Ta", "Ta", "Ta", "Ta", "Ta", "Ta", "Ta", "Ta", "Fe"], "cell": [[9.348517, 0.0, 0.0], [0.0, 5.481054, 0.0], [0.0, 0.0, 28.438871]], "positions": [[5.847748, 3.315524, 22.048422], [8.185248, 1.733514, 22.093049], [5.847748, 0.353705, 23.301189], [8.185479, 4.275956, 23.756017], [5.847748, 2.828808, 24.641711], [8.18705, 1.316625, 25.223291], [5.847748, 5.324445, 25.977363], [8.190105, 3.835239, 26.655823], [5.847748, 2.336609, 27.359116], [8.194158, 0.853206, 28.061648], [1.173489, 4.839756, 0.318067], [3.495733, 3.350022, 1.017116], [1.173489, 1.854254, 1.719161], [3.481688, 0.370421, 2.42389], [1.173489, 4.355166, 3.135796], [3.484977, 2.869882, 3.814364], [1.173489, 1.393989, 4.602629], [3.479147, 5.362436, 5.212868], [1.173489, 3.93082, 6.099219], [3.449609, 2.318149, 6.524942], [5.847748, 0.512135, 20.717558], [3.510221, 4.408716, 20.54538], [5.847748, 2.983435, 19.45823], [3.508211, 1.436259, 18.935291], [5.847748, -0.028132, 18.110865], [3.506721, 3.949093, 17.485656], [5.847748, 2.458102, 16.762988], [3.49955, 0.974276, 16.059955], [5.847748, 4.943167, 15.385012], [3.486303, 3.457649, 14.661504], [5.847748, 1.948913, 13.993997], [3.489889, 0.470033, 13.289761], [5.847748, 4.453192, 12.687757], [3.511327, 2.917797, 11.883238], [5.847748, 1.52561, 11.182935], [3.298802, 5.341623, 10.563277], [5.847748, 4.348268, 9.991354], [3.729603, 2.212667, 9.187636], [5.847748, 0.884113, 7.240367], [3.593263, 4.848127, 7.910702], [1.173489, 3.317207, 22.049896], [3.510247, 1.733514, 22.093049], [1.173489, 0.356191, 23.301398], [3.510016, 4.275956, 23.756017], [1.173489, 2.832894, 24.64399], [3.508446, 1.316625, 25.223291], [1.173489, 5.329973, 25.982152], [3.505391, 3.835239, 26.655823], [1.173489, 2.343519, 27.368498], [3.501337, 0.853206, 28.061648], [5.847748, 4.831432, 0.285707], [8.199762, 3.350022, 1.017116], [5.847748, 1.834181, 1.672415], [8.213808, 0.370421, 2.42389], [5.847748, 4.342033, 3.020007], [8.210518, 2.869882, 3.814364], [5.847748, 1.337707, 4.438754], [8.216348, 5.362436, 5.212868], [5.847748, 3.891403, 5.775374], [8.245886, 2.318149, 6.524942], [1.173489, 0.5142, 20.715045], [8.185274, 4.408716, 20.54538], [1.173489, 2.988841, 19.458872], [8.187285, 1.436259, 18.935291], [1.173489, -0.024528, 18.105345], [8.188774, 3.949093, 17.485656], [1.173489, 2.466672, 16.753003], [8.195945, 0.974276, 16.059955], [1.173489, 4.950999, 15.354637], [8.209192, 3.457649, 14.661504], [1.173489, 1.947018, 13.958985], [8.205606, 0.470033, 13.289761], [1.173489, 4.422165, 12.50671], [8.184169, 2.917797, 11.883238], [1.173489, 1.516223, 11.035554], [8.396693, 5.341623, 10.563277], [1.173489, 3.66973, 9.131716], [7.965893, 2.212667, 9.187636], [1.173489, 0.913259, 7.798187], [8.102232, 4.848127, 7.910702], [5.847748, 3.258886, 7.995667]]}, "relaxed_by_dft_angstrom": {"symbols": ["Ta", "Ta", "Ta", "Ta", "Ta", "Ta", "Ta", "Ta", "Ta", "Ta", "Ta", "Ta", "Ta", "Ta", "Ta", "Ta", "Ta", "Ta", "Ta", "Ta", "Ta", "Ta", "Ta", "Ta", "Ta", "Ta", "Ta", "Ta", "Ta", "Ta", "Ta", "Ta", "Ta", "Ta", "Ta", "Ta", "Ta", "Ta", "Ta", "Ta", "Ta", "Ta", "Ta", "Ta", "Ta", "Ta", "Ta", "Ta", "Ta", "Ta", "Ta", "Ta", "Ta", "Ta", "Ta", "Ta", "Ta", "Ta", "Ta", "Ta", "Ta", "Ta", "Ta", "Ta", "Ta", "Ta", "Ta", "Ta", "Ta", "Ta", "Ta", "Ta", "Ta", "Ta", "Ta", "Ta", "Ta", "Ta", "Ta", "Ta", "Fe"], "cell": [[9.348517, 0.0, 0.0], [0.0, 5.481054, 0.0], [0.0, 0.0, 28.438871]], "positions": [[5.847748, 3.284846, 22.027423], [8.184083, 1.706973, 22.125883], [5.847748, 0.315813, 23.284268], [8.183888, 4.249728, 23.761198], [5.847748, 2.800466, 24.624834], [8.183683, 1.299009, 25.221329], [5.847748, 5.301433, 25.967024], [8.187348, 3.820309, 26.651234], [5.847748, 2.318097, 27.351438], [8.191507, 0.842667, 28.053052], [1.173489, 4.828383, 0.31778], [3.503066, 3.338747, 1.01296], [1.173489, 1.846666, 1.724168], [3.487326, 0.354032, 2.410371], [1.173489, 4.344614, 3.154043], [3.485503, 2.846615, 3.805551], [1.173489, 1.371766, 4.601525], [3.484772, 5.332611, 5.189736], [1.173489, 3.895624, 6.026413], [3.42969, 2.30119, 6.549876], [5.847748, 0.517495, 20.699329], [3.508942, 4.41665, 20.567042], [5.847748, 2.994795, 19.445255], [3.509029, 1.446788, 18.947037], [5.847748, -0.01777, 18.098794], [3.508934, 3.961084, 17.490367], [5.847748, 2.474387, 16.760434], [3.50147, 0.989392, 16.066682], [5.847748, 4.961955, 15.387518], [3.483609, 3.480376, 14.674914], [5.847748, 1.977526, 13.986731], [3.49097, 0.503112, 13.303471], [5.847748, 4.487041, 12.667126], [3.494253, 2.961081, 11.903583], [5.847748, 1.63813, 11.19072], [3.261131, 5.353745, 10.595146], [5.847748, 4.560493, 9.91603], [3.758211, 2.182892, 9.218596], [5.847748, 0.877949, 7.246895], [3.594173, 4.839036, 7.925024], [1.173489, 3.283773, 22.037568], [3.511412, 1.706973, 22.125883], [1.173489, 0.318304, 23.294047], [3.511608, 4.249728, 23.761198], [1.173489, 2.805664, 24.634842], [3.511813, 1.299009, 25.221329], [1.173489, 5.30993, 25.9718], [3.508148, 3.820309, 26.651234], [1.173489, 2.326611, 27.357666], [3.503988, 0.842667, 28.053052], [5.847748, 4.824554, 0.284892], [8.192429, 3.338747, 1.01296], [5.847748, 1.83224, 1.690415], [8.20817, 0.354032, 2.410371], [5.847748, 4.335599, 3.060782], [8.209993, 2.846615, 3.805551], [5.847748, 1.327011, 4.446782], [8.210723, 5.332611, 5.189736], [5.847748, 3.84126, 5.770196], [8.265806, 2.30119, 6.549876], [1.173489, 0.513423, 20.71363], [8.186554, 4.41665, 20.567042], [1.173489, 2.997987, 19.456213], [8.186466, 1.446788, 18.947037], [1.173489, -0.011666, 18.108972], [8.186561, 3.961084, 17.490367], [1.173489, 2.480833, 16.757959], [8.194026, 0.989392, 16.066682], [1.173489, 4.972256, 15.371558], [8.211887, 3.480376, 14.674914], [1.173489, 1.967169, 13.968591], [8.204526, 0.503112, 13.303471], [1.173489, 4.444808, 12.520704], [8.201242, 2.961081, 11.903583], [1.173489, 1.598833, 11.021073], [8.434365, 5.353745, 10.595146], [1.173489, 3.633949, 9.016816], [7.937284, 2.182892, 9.218596], [1.173489, 0.900026, 7.745936], [8.101323, 4.839036, 7.925024], [5.847748, 3.270914, 8.042174]]}}, {"cell": "clean Σ5(310) tilt boundary", "k_mesh": [3, 3, 2], "energy_eV": -1073966.1591123475, "stress_GPa": [[4.445, -0.6152, -0.0], [-0.6152, 2.4712, -0.0], [-0.0, -0.0, -0.3537]], "total_site_moment_bohr_magnetons": 0.0, "start_made_by": "relaxation in the learned potential PET-OMat", "start_angstrom": {"symbols": ["Ta", "Ta", "Ta", "Ta", "Ta", "Ta", "Ta", "Ta", "Ta", "Ta", "Ta", "Ta", "Ta", "Ta", "Ta", "Ta", "Ta", "Ta", "Ta", "Ta", "Ta", "Ta", "Ta", "Ta", "Ta", "Ta", "Ta", "Ta", "Ta", "Ta", "Ta", "Ta", "Ta", "Ta", "Ta", "Ta", "Ta", "Ta", "Ta", "Ta", "Ta", "Ta", "Ta", "Ta", "Ta", "Ta", "Ta", "Ta", "Ta", "Ta", "Ta", "Ta", "Ta", "Ta", "Ta", "Ta", "Ta", "Ta", "Ta", "Ta", "Ta", "Ta", "Ta", "Ta", "Ta", "Ta", "Ta", "Ta", "Ta", "Ta", "Ta", "Ta", "Ta", "Ta", "Ta", "Ta", "Ta", "Ta", "Ta", "Ta", "Ta", "Ta", "Ta", "Ta", "Ta", "Ta", "Ta", "Ta", "Ta", "Ta", "Ta", "Ta", "Ta", "Ta", "Ta", "Ta", "Ta", "Ta", "Ta", "Ta", "Ta", "Ta", "Ta", "Ta", "Ta", "Ta", "Ta", "Ta"], "cell": [[9.9156, 0.0, 0.0], [0.0, 10.45196, 0.0], [0.0, 0.0, 19.384134]], "positions": [[1.905677, 3.169323, 15.113275], [3.270764, 1.072866, 16.340495], [3.306898, 4.195458, 17.277204], [1.675744, 2.128927, 18.342843], [9.922451, 0.007897, 19.390489], [3.295758, 3.112848, 1.054], [1.664604, 1.046316, 2.11964], [1.700738, 4.168909, 3.056348], [3.065825, 2.072451, 4.283569], [1.079377, 0.556333, 13.975636], [4.097064, 3.685856, 12.748415], [2.480598, 1.582468, 11.811707], [2.502044, 4.741917, 10.746067], [0.833151, 2.620887, 9.698422], [2.469458, 0.499858, 8.650776], [2.490904, 3.659306, 7.585136], [0.874438, 1.555919, 6.648428], [3.892125, 4.685441, 5.421208], [3.558277, 8.395303, 15.113275], [4.923364, 6.298846, 16.340495], [4.959498, 9.421438, 17.277204], [3.328344, 7.354907, 18.342843], [1.659451, 5.233877, 19.390489], [4.948358, 8.338828, 1.054], [3.317204, 6.272296, 2.11964], [3.353338, 9.394889, 3.056348], [4.718425, 7.298431, 4.283569], [2.731977, 5.782313, 13.975636], [5.749664, 8.911836, 12.748415], [4.133198, 6.808448, 11.811707], [4.154644, 9.967897, 10.746067], [2.485751, 7.846867, 9.698422], [4.122058, 5.725838, 8.650776], [4.143504, 8.885286, 7.585136], [2.527038, 6.781899, 6.648428], [5.544725, 9.911421, 5.421208], [5.210877, 3.169323, 15.113275], [6.575964, 1.072866, 16.340495], [6.612098, 4.195458, 17.277204], [4.980944, 2.128927, 18.342843], [3.312051, 0.007897, 19.390489], [6.600958, 3.112848, 1.054], [4.969804, 1.046316, 2.11964], [5.005938, 4.168909, 3.056348], [6.371025, 2.072451, 4.283569], [4.384577, 0.556333, 13.975636], [7.402264, 3.685856, 12.748415], [5.785798, 1.582468, 11.811707], [5.807244, 4.741917, 10.746067], [4.138351, 2.620887, 9.698422], [5.774658, 0.499858, 8.650776], [5.796104, 3.659306, 7.585136], [4.179638, 1.555919, 6.648428], [7.197325, 4.685441, 5.421208], [6.863477, 8.395303, 15.113275], [8.228564, 6.298846, 16.340495], [8.264698, 9.421438, 17.277204], [6.633544, 7.354907, 18.342843], [4.964651, 5.233877, 19.390489], [8.253558, 8.338828, 1.054], [6.622404, 6.272296, 2.11964], [6.658538, 9.394889, 3.056348], [8.023625, 7.298431, 4.283569], [6.037177, 5.782313, 13.975636], [9.054864, 8.911836, 12.748415], [7.438398, 6.808448, 11.811707], [7.459844, 9.967897, 10.746067], [5.790951, 7.846867, 9.698422], [7.427258, 5.725838, 8.650776], [7.448704, 8.885286, 7.585136], [5.832238, 6.781899, 6.648428], [8.849925, 9.911421, 5.421208], [8.516077, 3.169323, 15.113275], [9.881164, 1.072866, 16.340495], [9.917298, 4.195458, 17.277204], [8.286144, 2.128927, 18.342843], [6.617251, 0.007897, 19.390489], [9.906158, 3.112848, 1.054], [8.275004, 1.046316, 2.11964], [8.311138, 4.168909, 3.056348], [9.676225, 2.072451, 4.283569], [7.689777, 0.556333, 13.975636], [0.791864, 3.685856, 12.748415], [9.090998, 1.582468, 11.811707], [9.112444, 4.741917, 10.746067], [7.443551, 2.620887, 9.698422], [9.079858, 0.499858, 8.650776], [9.101304, 3.659306, 7.585136], [7.484838, 1.555919, 6.648428], [0.586925, 4.685441, 5.421208], [0.253077, 8.395303, 15.113275], [1.618164, 6.298846, 16.340495], [1.654298, 9.421438, 17.277204], [0.023144, 7.354907, 18.342843], [8.269851, 5.233877, 19.390489], [1.643158, 8.338828, 1.054], [9.927604, 6.272296, 2.11964], [0.048138, 9.394889, 3.056348], [1.413225, 7.298431, 4.283569], [9.342377, 5.782313, 13.975636], [2.444464, 8.911836, 12.748415], [0.827998, 6.808448, 11.811707], [0.849444, 9.967897, 10.746067], [9.096151, 7.846867, 9.698422], [0.816858, 5.725838, 8.650776], [0.838304, 8.885286, 7.585136], [9.137438, 6.781899, 6.648428], [2.239525, 9.911421, 5.421208]]}, "relaxed_by_dft_angstrom": {"symbols": ["Ta", "Ta", "Ta", "Ta", "Ta", "Ta", "Ta", "Ta", "Ta", "Ta", "Ta", "Ta", "Ta", "Ta", "Ta", "Ta", "Ta", "Ta", "Ta", "Ta", "Ta", "Ta", "Ta", "Ta", "Ta", "Ta", "Ta", "Ta", "Ta", "Ta", "Ta", "Ta", "Ta", "Ta", "Ta", "Ta", "Ta", "Ta", "Ta", "Ta", "Ta", "Ta", "Ta", "Ta", "Ta", "Ta", "Ta", "Ta", "Ta", "Ta", "Ta", "Ta", "Ta", "Ta", "Ta", "Ta", "Ta", "Ta", "Ta", "Ta", "Ta", "Ta", "Ta", "Ta", "Ta", "Ta", "Ta", "Ta", "Ta", "Ta", "Ta", "Ta", "Ta", "Ta", "Ta", "Ta", "Ta", "Ta", "Ta", "Ta", "Ta", "Ta", "Ta", "Ta", "Ta", "Ta", "Ta", "Ta", "Ta", "Ta", "Ta", "Ta", "Ta", "Ta", "Ta", "Ta", "Ta", "Ta", "Ta", "Ta", "Ta", "Ta", "Ta", "Ta", "Ta", "Ta", "Ta", "Ta"], "cell": [[9.9156, 0.0, 0.0], [0.0, 10.45196, 0.0], [0.0, 0.0, 19.384134]], "positions": [[1.894236, 3.07881, 15.076923], [3.283706, 1.064273, 16.367725], [3.313852, 4.16955, 17.258926], [1.668382, 2.124021, 18.364263], [9.922451, 0.007897, 19.390489], [3.30312, 3.117753, 1.03258], [1.65765, 1.072225, 2.137918], [1.687796, 4.177501, 3.029118], [3.077266, 2.162964, 4.31992], [1.067936, 0.46582, 14.011987], [4.110006, 3.677263, 12.721185], [2.487552, 1.55656, 11.829985], [2.494682, 4.737011, 10.724647], [0.833151, 2.620887, 9.698422], [2.47682, 0.504763, 8.672196], [2.48395, 3.685215, 7.566859], [0.861496, 1.564511, 6.675658], [3.903566, 4.775954, 5.384856], [3.546836, 8.30479, 15.076923], [4.936306, 6.290253, 16.367725], [4.966452, 9.39553, 17.258926], [3.320982, 7.350001, 18.364263], [1.659451, 5.233877, 19.390489], [4.95572, 8.343733, 1.03258], [3.31025, 6.298205, 2.137918], [3.340396, 9.403481, 3.029118], [4.729866, 7.388944, 4.31992], [2.720536, 5.6918, 14.011987], [5.762606, 8.903243, 12.721185], [4.140152, 6.78254, 11.829985], [4.147282, 9.962991, 10.724647], [2.485751, 7.846867, 9.698422], [4.12942, 5.730743, 8.672196], [4.13655, 8.911195, 7.566859], [2.514096, 6.790491, 6.675658], [5.556166, 10.001934, 5.384856], [5.199436, 3.07881, 15.076923], [6.588906, 1.064273, 16.367725], [6.619052, 4.16955, 17.258926], [4.973582, 2.124021, 18.364263], [3.312051, 0.007897, 19.390489], [6.60832, 3.117753, 1.03258], [4.96285, 1.072225, 2.137918], [4.992996, 4.177501, 3.029118], [6.382466, 2.162964, 4.31992], [4.373136, 0.46582, 14.011987], [7.415206, 3.677263, 12.721185], [5.792752, 1.55656, 11.829985], [5.799882, 4.737011, 10.724647], [4.138351, 2.620887, 9.698422], [5.78202, 0.504763, 8.672196], [5.78915, 3.685215, 7.566859], [4.166696, 1.564511, 6.675658], [7.208766, 4.775954, 5.384856], [6.852036, 8.30479, 15.076923], [8.241506, 6.290253, 16.367725], [8.271652, 9.39553, 17.258926], [6.626182, 7.350001, 18.364263], [4.964651, 5.233877, 19.390489], [8.26092, 8.343733, 1.03258], [6.61545, 6.298205, 2.137918], [6.645596, 9.403481, 3.029118], [8.035066, 7.388944, 4.31992], [6.025736, 5.6918, 14.011987], [9.067806, 8.903243, 12.721185], [7.445352, 6.78254, 11.829985], [7.452482, 9.962991, 10.724647], [5.790951, 7.846867, 9.698422], [7.43462, 5.730743, 8.672196], [7.44175, 8.911195, 7.566859], [5.819296, 6.790491, 6.675658], [8.861366, 10.001934, 5.384856], [8.504636, 3.07881, 15.076923], [9.894106, 1.064273, 16.367725], [9.924252, 4.16955, 17.258926], [8.278782, 2.124021, 18.364263], [6.617251, 0.007897, 19.390489], [9.91352, 3.117753, 1.03258], [8.26805, 1.072225, 2.137918], [8.298196, 4.177501, 3.029118], [9.687666, 2.162964, 4.31992], [7.678336, 0.46582, 14.011987], [0.804806, 3.677263, 12.721185], [9.097952, 1.55656, 11.829985], [9.105082, 4.737011, 10.724647], [7.443551, 2.620887, 9.698422], [9.08722, 0.504763, 8.672196], [9.09435, 3.685215, 7.566859], [7.471896, 1.564511, 6.675658], [0.598366, 4.775954, 5.384856], [0.241636, 8.30479, 15.076923], [1.631106, 6.290253, 16.367725], [1.661252, 9.39553, 17.258926], [0.015782, 7.350001, 18.364263], [8.269851, 5.233877, 19.390489], [1.65052, 8.343733, 1.03258], [9.92065, 6.298205, 2.137918], [0.035196, 9.403481, 3.029118], [1.424666, 7.388944, 4.31992], [9.330936, 5.6918, 14.011987], [2.457406, 8.903243, 12.721185], [0.834952, 6.78254, 11.829985], [0.842082, 9.962991, 10.724647], [9.096151, 7.846867, 9.698422], [0.82422, 5.730743, 8.672196], [0.83135, 8.911195, 7.566859], [9.124496, 6.790491, 6.675658], [2.250966, 10.001934, 5.384856]]}}, {"cell": "Σ5(310) tilt boundary with one Fe", "site": "interstitial, with like sites only 2.79 Å apart, 10 neighbours at 2.31–3.27 Å and the next at 4.00, +0.4 µB", "energy_from_the_grain_eV": -0.956, "dft_version": "0.2.0", "k_mesh": [3, 3, 2], "energy_eV": -1078452.6538286, "stress_GPa": [[2.3036, -0.3466, 0.5681], [-0.3466, 1.4911, -0.1047], [0.5681, -0.1047, -0.8259]], "total_site_moment_bohr_magnetons": 0.29, "start_made_by": "relaxation in the learned potential PET-OMat", "start_angstrom": {"symbols": ["Ta", "Ta", "Ta", "Ta", "Ta", "Ta", "Ta", "Ta", "Ta", "Ta", "Ta", "Ta", "Ta", "Ta", "Ta", "Ta", "Ta", "Ta", "Ta", "Ta", "Ta", "Ta", "Ta", "Ta", "Ta", "Ta", "Ta", "Ta", "Ta", "Ta", "Ta", "Ta", "Ta", "Ta", "Ta", "Ta", "Ta", "Ta", "Ta", "Ta", "Ta", "Ta", "Ta", "Ta", "Ta", "Ta", "Ta", "Ta", "Ta", "Ta", "Ta", "Ta", "Ta", "Ta", "Ta", "Ta", "Ta", "Ta", "Ta", "Ta", "Ta", "Ta", "Ta", "Ta", "Ta", "Ta", "Ta", "Ta", "Ta", "Ta", "Ta", "Ta", "Ta", "Ta", "Ta", "Ta", "Ta", "Ta", "Ta", "Ta", "Ta", "Ta", "Ta", "Ta", "Ta", "Ta", "Ta", "Ta", "Ta", "Ta", "Ta", "Ta", "Ta", "Ta", "Ta", "Ta", "Ta", "Ta", "Ta", "Ta", "Ta", "Ta", "Ta", "Ta", "Ta", "Ta", "Ta", "Ta", "Fe"], "cell": [[9.9156, 0.0, 0.0], [0.0, 10.45196, 0.0], [0.0, 0.0, 19.384134]], "positions": [[1.958603, 3.050677, 15.066786], [3.336427, 1.071922, 16.387469], [3.372386, 4.179512, 17.256303], [1.735301, 2.14483, 18.33859], [10.001109, -0.015506, 19.313], [3.407456, 3.141204, 1.0321], [1.757664, 1.057772, 2.024088], [1.77107, 4.23529, 3.000722], [2.969113, 2.147196, 4.37607], [1.061905, 0.462769, 14.01456], [4.073205, 3.686888, 12.735047], [2.427394, 1.57736, 11.857867], [2.420671, 4.756862, 10.759546], [0.737536, 2.640882, 9.733474], [2.364327, 0.48692, 8.748956], [2.361989, 3.727591, 7.636632], [0.74317, 1.575854, 6.718423], [3.801169, 4.885092, 5.417915], [3.571066, 8.296855, 15.074868], [4.978534, 6.299017, 16.383796], [5.017621, 9.393537, 17.255039], [3.378115, 7.357209, 18.371218], [1.740278, 5.241627, 19.368108], [5.023837, 8.357866, 1.047514], [3.398201, 6.31565, 2.14434], [3.378155, 9.452998, 3.032872], [4.674131, 7.514202, 4.379194], [2.713074, 5.690994, 14.018589], [5.721394, 8.916794, 12.745615], [4.093191, 6.802682, 11.841377], [4.093481, 9.966897, 10.757427], [2.421869, 7.861694, 9.713455], [4.057037, 5.775218, 8.697621], [4.094781, 8.942346, 7.558225], [2.430767, 6.844439, 6.724383], [5.406283, 10.29463, 5.285976], [5.21462, 3.097861, 15.076192], [6.61794, 1.079076, 16.370538], [6.661014, 4.174455, 17.272117], [5.038394, 2.136496, 18.375127], [3.397525, 0.013481, 19.382781], [6.721949, 3.127225, 1.036385], [5.036199, 1.116987, 2.229801], [5.105504, 4.13321, 3.079393], [7.110011, 1.994158, 3.995038], [4.32987, 0.491277, 14.013737], [7.372457, 3.693234, 12.739278], [5.748026, 1.569772, 11.85674], [5.73882, 4.758253, 10.732864], [4.048186, 2.642935, 9.758642], [5.725674, 0.522847, 8.7321], [5.677698, 3.752256, 7.654943], [3.934275, 1.544475, 6.88092], [7.126876, 4.756752, 5.383023], [6.886091, 8.292825, 15.065235], [8.274007, 6.290624, 16.381811], [8.308221, 9.395703, 17.234957], [6.67538, 7.354957, 18.37566], [5.039115, 5.24106, 19.420171], [8.314152, 8.342001, 1.022223], [6.664096, 6.310836, 2.169871], [6.703924, 9.395915, 3.065369], [8.121695, 7.397288, 4.299499], [5.99173, 5.715767, 14.007439], [9.025418, 8.906357, 12.736228], [7.389233, 6.806102, 11.829763], [7.395735, 9.970615, 10.741434], [5.731062, 7.878382, 9.69653], [7.372909, 5.778545, 8.689967], [7.360324, 8.958269, 7.526957], [5.779754, 6.792194, 6.677552], [8.835868, 10.069419, 5.380383], [8.499331, 3.093606, 15.079339], [9.92793, 1.078721, 16.348203], [9.984785, 4.174016, 17.233208], [8.339873, 2.139412, 18.33346], [6.651679, 0.001771, 19.355263], [10.021839, 3.154904, 0.975638], [8.444681, 0.99575, 1.939904], [8.460731, 4.248993, 3.039835], [10.019647, 2.089053, 4.145373], [7.659274, 0.480416, 14.015192], [0.75552, 3.695778, 12.766717], [9.048949, 1.575479, 11.849608], [9.04387, 4.752313, 10.75299], [7.373443, 2.634653, 9.73407], [9.000821, 0.518761, 8.691285], [8.976848, 3.716867, 7.585278], [7.314137, 1.616201, 6.716003], [0.641447, 4.701568, 5.405068], [0.248681, 8.301973, 15.074035], [1.671005, 6.300577, 16.368257], [1.712999, 9.394387, 17.232455], [0.071491, 7.354148, 18.3477], [8.332723, 5.246612, 19.371264], [1.718562, 8.34563, 1.01593], [9.984542, 6.31941, 2.095882], [0.113015, 9.388417, 3.036125], [1.485121, 7.341857, 4.298547], [9.263779, 5.730178, 13.99673], [2.421825, 8.901023, 12.740701], [0.786972, 6.79485, 11.844731], [0.772487, 9.964507, 10.75282], [9.022339, 7.86352, 9.694491], [0.739557, 5.746171, 8.701475], [0.728194, 8.928276, 7.586069], [9.060682, 6.767916, 6.676615], [2.212267, 9.967465, 5.410917], [5.27138, 2.673778, 5.161442]]}, "relaxed_by_dft_angstrom": {"symbols": ["Ta", "Ta", "Ta", "Ta", "Ta", "Ta", "Ta", "Ta", "Ta", "Ta", "Ta", "Ta", "Ta", "Ta", "Ta", "Ta", "Ta", "Ta", "Ta", "Ta", "Ta", "Ta", "Ta", "Ta", "Ta", "Ta", "Ta", "Ta", "Ta", "Ta", "Ta", "Ta", "Ta", "Ta", "Ta", "Ta", "Ta", "Ta", "Ta", "Ta", "Ta", "Ta", "Ta", "Ta", "Ta", "Ta", "Ta", "Ta", "Ta", "Ta", "Ta", "Ta", "Ta", "Ta", "Ta", "Ta", "Ta", "Ta", "Ta", "Ta", "Ta", "Ta", "Ta", "Ta", "Ta", "Ta", "Ta", "Ta", "Ta", "Ta", "Ta", "Ta", "Ta", "Ta", "Ta", "Ta", "Ta", "Ta", "Ta", "Ta", "Ta", "Ta", "Ta", "Ta", "Ta", "Ta", "Ta", "Ta", "Ta", "Ta", "Ta", "Ta", "Ta", "Ta", "Ta", "Ta", "Ta", "Ta", "Ta", "Ta", "Ta", "Ta", "Ta", "Ta", "Ta", "Ta", "Ta", "Ta", "Fe"], "cell": [[9.9156, 0.0, 0.0], [0.0, 10.45196, 0.0], [0.0, 0.0, 19.384134]], "positions": [[2.02166, 3.030601, 15.059831], [3.405866, 1.085707, 16.406479], [3.458396, 4.201997, 17.252257], [1.79031, 2.188114, 18.336512], [10.072891, 0.0339, 19.331066], [3.456185, 3.173206, 1.04219], [1.817519, 1.045163, 2.049757], [1.81213, 4.289237, 3.006665], [2.939637, 2.164619, 4.346942], [1.131758, 0.410251, 14.015395], [4.000002, 3.678524, 12.79849], [2.356482, 1.57046, 11.832505], [2.36174, 4.717741, 10.784315], [0.677342, 2.593969, 9.723828], [2.313599, 0.454171, 8.703368], [2.326651, 3.672812, 7.647211], [0.688221, 1.578142, 6.716864], [3.801164, 4.838576, 5.481766], [3.514836, 8.352324, 15.094435], [5.025174, 6.364935, 16.371004], [5.089094, 9.427013, 17.245287], [3.460344, 7.418491, 18.376712], [1.800263, 5.280749, 19.376844], [5.079255, 8.399719, 1.055214], [3.476478, 6.327969, 2.11021], [3.498742, 9.459053, 3.120604], [4.956858, 7.3288, 4.241116], [2.480375, 5.742657, 13.95386], [5.63815, 8.876802, 12.768205], [4.046778, 6.751647, 11.849362], [4.037145, 9.932838, 10.743872], [2.355845, 7.82448, 9.702292], [3.987661, 5.715961, 8.709842], [3.998145, 8.915299, 7.528334], [2.32803, 6.798628, 6.758932], [5.521866, 10.116091, 5.327997], [5.304592, 3.034655, 15.076728], [6.719105, 1.104143, 16.427557], [6.700769, 4.238149, 17.286225], [5.098796, 2.186096, 18.387061], [3.458846, 0.060854, 19.394835], [6.77213, 3.17413, 1.069127], [5.065872, 1.153622, 2.234481], [5.138033, 4.171963, 3.097376], [7.152786, 1.992794, 3.985171], [4.211225, 0.524558, 13.951528], [7.319802, 3.628393, 12.720034], [5.650781, 1.56235, 11.820304], [5.666702, 4.717114, 10.736878], [3.989335, 2.599971, 9.739178], [5.654242, 0.472386, 8.697587], [5.624597, 3.696762, 7.668477], [3.915581, 1.497247, 6.800216], [7.013085, 4.805134, 5.37985], [6.939917, 8.275562, 15.050628], [8.349903, 6.314229, 16.393394], [8.401632, 9.422424, 17.216181], [6.741208, 7.406606, 18.355916], [5.105472, 5.27496, 19.420508], [8.396979, 8.3867, 1.019307], [6.757571, 6.311718, 2.132065], [6.767057, 9.47923, 3.019477], [8.060251, 7.435497, 4.286028], [6.027947, 5.667504, 14.002387], [8.964286, 8.908999, 12.80362], [7.319854, 6.803347, 11.817107], [7.341203, 9.940996, 10.761632], [5.665179, 7.837154, 9.698455], [7.318896, 5.725102, 8.685768], [7.327632, 8.899486, 7.553235], [5.685464, 6.795403, 6.73784], [8.782241, 10.08957, 5.40515], [8.437589, 3.157909, 15.101717], [9.962444, 1.143795, 16.330573], [10.050401, 4.207535, 17.224992], [8.416419, 2.200716, 18.342622], [6.727499, 0.048353, 19.36448], [10.068391, 3.191731, 1.008767], [8.52429, 1.026632, 1.957258], [8.538583, 4.327848, 3.105467], [10.04342, 2.095087, 4.130136], [7.426807, 0.530511, 13.946568], [0.671561, 3.650903, 12.804976], [9.005682, 1.528346, 11.856901], [8.986716, 4.712944, 10.754337], [7.320745, 2.588967, 9.724664], [8.937372, 0.472687, 8.675022], [8.909006, 3.68523, 7.558348], [7.254226, 1.589499, 6.712278], [0.675081, 4.714416, 5.424941], [0.361304, 8.235369, 15.073086], [1.777036, 6.326442, 16.434067], [1.746945, 9.457731, 17.25636], [0.138574, 7.407236, 18.365229], [8.407529, 5.298423, 19.384928], [1.794274, 8.397625, 1.064702], [10.045673, 6.379381, 2.122812], [0.168634, 9.400665, 3.094553], [1.706309, 7.333751, 4.237944], [9.133507, 5.766531, 13.928901], [2.378691, 8.841831, 12.715122], [0.688526, 6.793702, 11.815167], [0.700027, 9.92946, 10.748313], [8.962104, 7.83244, 9.696417], [0.668805, 5.697641, 8.694412], [0.654588, 8.89024, 7.573231], [9.000199, 6.717007, 6.667181], [2.065835, 10.013959, 5.373951], [5.258131, 2.690338, 5.109155]]}}, {"cell": "Σ5(310) tilt boundary with one Fe", "site": "in place of one Ta, 0.3 Å from site 2, 10 neighbours at 2.53–3.17 Å and the next at 3.44, +1.6 µB", "energy_from_the_grain_eV": -0.537, "dft_version": "0.2.0", "k_mesh": [3, 3, 2], "energy_eV": -1068507.8869140085, "stress_GPa": [[4.4678, -0.3993, 0.3652], [-0.3993, 2.7255, 0.1483], [0.3652, 0.1483, 0.8282]], "total_site_moment_bohr_magnetons": 1.27, "start_made_by": "relaxation in the learned potential PET-OMat", "start_angstrom": {"symbols": ["Ta", "Ta", "Ta", "Ta", "Ta", "Ta", "Ta", "Ta", "Ta", "Ta", "Ta", "Ta", "Ta", "Ta", "Ta", "Ta", "Fe", "Ta", "Ta", "Ta", "Ta", "Ta", "Ta", "Ta", "Ta", "Ta", "Ta", "Ta", "Ta", "Ta", "Ta", "Ta", "Ta", "Ta", "Ta", "Ta", "Ta", "Ta", "Ta", "Ta", "Ta", "Ta", "Ta", "Ta", "Ta", "Ta", "Ta", "Ta", "Ta", "Ta", "Ta", "Ta", "Ta", "Ta", "Ta", "Ta", "Ta", "Ta", "Ta", "Ta", "Ta", "Ta", "Ta", "Ta", "Ta", "Ta", "Ta", "Ta", "Ta", "Ta", "Ta", "Ta", "Ta", "Ta", "Ta", "Ta", "Ta", "Ta", "Ta", "Ta", "Ta", "Ta", "Ta", "Ta", "Ta", "Ta", "Ta", "Ta", "Ta", "Ta", "Ta", "Ta", "Ta", "Ta", "Ta", "Ta", "Ta", "Ta", "Ta", "Ta", "Ta", "Ta", "Ta", "Ta", "Ta", "Ta", "Ta", "Ta"], "cell": [[9.9156, 0.0, 0.0], [0.0, 10.45196, 0.0], [0.0, 0.0, 19.384134]], "positions": [[1.894969, 3.088889, 15.078696], [3.301756, 1.067754, 16.374535], [3.338218, 4.165454, 17.278841], [1.703253, 2.125402, 18.390614], [9.959953, 0.015885, 19.417245], [3.346317, 3.121686, 1.055205], [1.715851, 1.081539, 2.195081], [1.761465, 4.17621, 3.1235], [3.3543, 2.150419, 4.194669], [1.047588, 0.469444, 14.008652], [4.079866, 3.666538, 12.714663], [2.463665, 1.537631, 11.811116], [2.453879, 4.715914, 10.695828], [0.78516, 2.627284, 9.717774], [2.404249, 0.516305, 8.642171], [2.298132, 3.570159, 7.428113], [0.686881, 1.524178, 6.874049], [3.995622, 4.721413, 5.402535], [3.553997, 8.303573, 15.078782], [4.957222, 6.288049, 16.381212], [4.987103, 9.393557, 17.268854], [3.351232, 7.353141, 18.388355], [1.69712, 5.24607, 19.424671], [4.976244, 8.341602, 1.06443], [3.322134, 6.32233, 2.186207], [3.380561, 9.405902, 3.15504], [4.902464, 7.338203, 4.267445], [2.701935, 5.702166, 14.006247], [5.73131, 8.887419, 12.719528], [4.101754, 6.769777, 11.800261], [4.108825, 9.947077, 10.705167], [2.448418, 7.844628, 9.666276], [4.054142, 5.691347, 8.636309], [4.04484, 8.926072, 7.507926], [2.49118, 6.725405, 6.633448], [5.574323, 10.034857, 5.379889], [5.205117, 3.076336, 15.074849], [6.611414, 1.065038, 16.374973], [6.651399, 4.16312, 17.262399], [5.007728, 2.121009, 18.36727], [3.343572, 0.0049, 19.398543], [6.676914, 3.110741, 1.039786], [5.035909, 1.037677, 2.117874], [5.058336, 4.203385, 3.012584], [6.454272, 2.175029, 4.301], [4.363764, 0.465393, 14.008907], [7.385629, 3.664232, 12.727355], [5.757676, 1.5443, 11.820082], [5.754042, 4.719566, 10.717818], [4.067446, 2.606396, 9.666078], [5.736624, 0.486457, 8.669881], [5.752265, 3.660925, 7.563008], [4.122268, 1.554543, 6.681228], [7.176897, 4.820151, 5.380804], [6.852892, 8.299813, 15.078532], [8.267112, 6.292585, 16.374685], [8.296967, 9.391043, 17.267671], [6.657592, 7.349045, 18.370217], [5.002393, 5.235306, 19.395635], [8.297524, 8.342414, 1.036326], [6.684265, 6.285486, 2.122795], [6.693534, 9.400614, 3.037857], [8.123864, 7.378308, 4.293385], [6.000822, 5.694265, 14.004063], [9.043004, 8.886884, 12.720647], [7.412951, 6.771596, 11.820072], [7.416861, 9.951231, 10.720379], [5.736281, 7.837808, 9.682706], [7.383088, 5.704215, 8.684623], [7.387307, 8.926046, 7.577383], [5.769443, 6.794398, 6.709036], [8.871995, 10.021507, 5.399132], [8.529959, 3.065475, 15.074449], [9.920778, 1.064569, 16.389987], [9.951501, 4.170003, 17.273885], [8.316435, 2.125138, 18.38497], [6.656024, 0.00372, 19.398538], [9.982339, 3.128194, 1.079891], [8.326271, 1.104122, 2.195384], [8.369819, 4.126878, 3.078837], [9.933352, 2.187597, 4.534663], [7.666242, 0.458097, 14.008713], [0.782233, 3.662063, 12.711309], [9.061495, 1.543891, 11.821889], [9.058769, 4.721262, 10.713383], [7.402485, 2.610157, 9.691413], [9.082951, 0.515146, 8.637768], [9.073702, 3.648911, 7.531924], [7.435198, 1.556782, 6.694398], [0.438969, 5.003651, 5.309741], [0.258554, 8.30016, 15.075794], [1.655896, 6.293067, 16.386617], [1.686895, 9.392968, 17.277703], [0.048865, 7.352661, 18.387521], [8.319139, 5.228182, 19.400616], [1.709254, 8.364634, 1.076689], [9.979194, 6.287846, 2.183419], [0.045637, 9.475855, 3.036236], [1.34486, 7.605142, 4.388309], [9.335975, 5.682532, 14.015168], [2.433355, 8.889837, 12.719203], [0.804032, 6.770283, 11.808509], [0.807553, 9.951343, 10.71223], [9.055522, 7.845765, 9.695953], [0.790959, 5.6914, 8.644258], [0.824239, 8.892681, 7.54765], [9.049177, 6.831651, 6.733507], [2.00651, 10.394499, 5.432298]]}, "relaxed_by_dft_angstrom": {"symbols": ["Ta", "Ta", "Ta", "Ta", "Ta", "Ta", "Ta", "Ta", "Ta", "Ta", "Ta", "Ta", "Ta", "Ta", "Ta", "Ta", "Fe", "Ta", "Ta", "Ta", "Ta", "Ta", "Ta", "Ta", "Ta", "Ta", "Ta", "Ta", "Ta", "Ta", "Ta", "Ta", "Ta", "Ta", "Ta", "Ta", "Ta", "Ta", "Ta", "Ta", "Ta", "Ta", "Ta", "Ta", "Ta", "Ta", "Ta", "Ta", "Ta", "Ta", "Ta", "Ta", "Ta", "Ta", "Ta", "Ta", "Ta", "Ta", "Ta", "Ta", "Ta", "Ta", "Ta", "Ta", "Ta", "Ta", "Ta", "Ta", "Ta", "Ta", "Ta", "Ta", "Ta", "Ta", "Ta", "Ta", "Ta", "Ta", "Ta", "Ta", "Ta", "Ta", "Ta", "Ta", "Ta", "Ta", "Ta", "Ta", "Ta", "Ta", "Ta", "Ta", "Ta", "Ta", "Ta", "Ta", "Ta", "Ta", "Ta", "Ta", "Ta", "Ta", "Ta", "Ta", "Ta", "Ta", "Ta", "Ta"], "cell": [[9.9156, 0.0, 0.0], [0.0, 10.45196, 0.0], [0.0, 0.0, 19.384134]], "positions": [[1.846326, 3.134967, 15.116296], [3.318561, 1.110601, 16.362683], [3.342283, 4.211596, 17.291334], [1.739724, 2.172669, 18.396822], [9.997365, 0.057485, 19.420314], [3.357301, 3.164895, 1.079278], [1.760339, 1.112483, 2.177952], [1.816182, 4.238818, 3.179074], [3.381256, 2.110923, 4.173739], [0.900936, 0.529803, 13.96369], [4.046006, 3.633125, 12.696998], [2.438423, 1.501605, 11.809018], [2.427345, 4.668422, 10.681694], [0.757002, 2.588288, 9.702963], [2.372557, 0.464881, 8.640555], [2.272988, 3.528478, 7.370951], [0.650923, 1.466326, 6.855614], [4.057088, 4.661344, 5.41473], [3.668909, 8.255979, 15.07677], [5.01196, 6.293966, 16.421464], [5.002431, 9.447964, 17.284497], [3.373235, 7.395, 18.396441], [1.727294, 5.294309, 19.434241], [4.996895, 8.383573, 1.089461], [3.339382, 6.373087, 2.211264], [3.421363, 9.440191, 3.195481], [5.003448, 7.317606, 4.255863], [2.727468, 5.694029, 13.998703], [5.722166, 8.843889, 12.702762], [4.043491, 6.76341, 11.773236], [4.065802, 9.905498, 10.714958], [2.424255, 7.799196, 9.661747], [4.013241, 5.641911, 8.612693], [4.01652, 8.886995, 7.506266], [2.497385, 6.699184, 6.579895], [5.556697, 10.018496, 5.381392], [5.163115, 3.104792, 15.078451], [6.623688, 1.099596, 16.363763], [6.699024, 4.184129, 17.243515], [5.029081, 2.168892, 18.357748], [3.378348, 0.04524, 19.408861], [6.70102, 3.154126, 1.037377], [5.066773, 1.066951, 2.111246], [5.079763, 4.246381, 3.005832], [6.456311, 2.198321, 4.297715], [4.418105, 0.419897, 14.018824], [7.338998, 3.656522, 12.776929], [5.736613, 1.51959, 11.814035], [5.734248, 4.68326, 10.721757], [4.044099, 2.559236, 9.657951], [5.700143, 0.444804, 8.655683], [5.749382, 3.607195, 7.575768], [4.085929, 1.52824, 6.674519], [7.168786, 4.812528, 5.394903], [6.800026, 8.354012, 15.110329], [8.283181, 6.338839, 16.367043], [8.307192, 9.436143, 17.275923], [6.693542, 7.398122, 18.373627], [5.027636, 5.273041, 19.401404], [8.327505, 8.389937, 1.044888], [6.725052, 6.31215, 2.0989], [6.746812, 9.447097, 3.052608], [8.166164, 7.376743, 4.255857], [5.854014, 5.748866, 13.957434], [9.012835, 8.856454, 12.701339], [7.396558, 6.724283, 11.822609], [7.389464, 9.913903, 10.70439], [5.705437, 7.792635, 9.681353], [7.364891, 5.661894, 8.683639], [7.353874, 8.889789, 7.577799], [5.726385, 6.758216, 6.733154], [8.906358, 9.993204, 5.434087], [8.617467, 3.031429, 15.079271], [9.972134, 1.075648, 16.42544], [9.971729, 4.228409, 17.284541], [8.340952, 2.172255, 18.383968], [6.679106, 0.050384, 19.402272], [10.010011, 3.172241, 1.100996], [8.339838, 1.157816, 2.188203], [8.394048, 4.181514, 3.089677], [9.92605, 2.175556, 4.49142], [7.673102, 0.464104, 13.989043], [0.767043, 3.621643, 12.712023], [9.008238, 1.544602, 11.792408], [9.036367, 4.680982, 10.71556], [7.381464, 2.57057, 9.686078], [9.047463, 0.464966, 8.637178], [9.055087, 3.602254, 7.516306], [7.401305, 1.508263, 6.689569], [0.366615, 4.985597, 5.317578], [0.207068, 8.336482, 15.08146], [1.67101, 6.335648, 16.372362], [1.740274, 9.414348, 17.259707], [0.081257, 7.401979, 18.376155], [8.354634, 5.265532, 19.396609], [1.741627, 8.411315, 1.082402], [10.01365, 6.317601, 2.161174], [0.076097, 9.54386, 3.036433], [1.259857, 7.602045, 4.385545], [9.381521, 5.650849, 14.027444], [2.379613, 8.876795, 12.782307], [0.795406, 6.739552, 11.809176], [0.797509, 9.913451, 10.727962], [9.035075, 7.789673, 9.705418], [0.783282, 5.637706, 8.612649], [0.812162, 8.829725, 7.572673], [9.004464, 6.825937, 6.741257], [2.001813, 10.294456, 5.471374]]}}, {"cell": "clean Σ5(210) tilt boundary", "k_mesh": [3, 5, 2], "energy_eV": -835308.8032134116, "stress_GPa": [[0.7953, 0.0157, -0.1755], [0.0157, 1.0416, 0.3076], [-0.1755, 0.3076, 0.9779]], "total_site_moment_bohr_magnetons": 0.0, "start_made_by": "relaxation in the learned potential PET-OMat", "start_angstrom": {"symbols": ["Ta", "Ta", "Ta", "Ta", "Ta", "Ta", "Ta", "Ta", "Ta", "Ta", "Ta", "Ta", "Ta", "Ta", "Ta", "Ta", "Ta", "Ta", "Ta", "Ta", "Ta", "Ta", "Ta", "Ta", "Ta", "Ta", "Ta", "Ta", "Ta", "Ta", "Ta", "Ta", "Ta", "Ta", "Ta", "Ta", "Ta", "Ta", "Ta", "Ta", "Ta", "Ta", "Ta", "Ta", "Ta", "Ta", "Ta", "Ta", "Ta", "Ta", "Ta", "Ta", "Ta", "Ta", "Ta", "Ta", "Ta", "Ta", "Ta", "Ta", "Ta", "Ta", "Ta", "Ta", "Ta", "Ta", "Ta", "Ta", "Ta", "Ta", "Ta", "Ta", "Ta", "Ta", "Ta", "Ta", "Ta", "Ta", "Ta", "Ta", "Ta", "Ta", "Ta", "Ta"], "cell": [[9.9156, 0.0, 0.0], [0.0, 7.390652, -0.0], [-0.110173, -1.354953, 21.16825]], "positions": [[2.331821, 5.720113, 16.46456], [0.707757, 3.437848, 17.27122], [2.367544, 1.198331, 17.72173], [0.707716, -0.966713, 18.577754], [2.358245, 4.180233, 19.387665], [0.709623, 1.94522, 20.054784], [2.362654, -0.242961, 20.779695], [0.817582, 6.259807, 0.418793], [2.470614, 4.071626, 1.143704], [0.821991, 1.836613, 1.810823], [2.47252, 6.983559, 2.620734], [0.812692, 4.818515, 3.476759], [2.47248, 2.578999, 3.927269], [0.848415, 0.296733, 4.733928], [2.388651, 2.924441, 15.149951], [0.732901, 0.554519, 15.19056], [2.448808, 5.698879, 13.828199], [0.764346, 3.420771, 13.027837], [2.407358, 1.151519, 12.613244], [0.765947, 6.351472, 11.695096], [2.420421, 4.150055, 10.894097], [0.759815, 1.866792, 10.304392], [2.41429, -0.334626, 9.503392], [0.772878, 4.865328, 8.585244], [2.41589, 2.596075, 8.170651], [0.731429, 0.317967, 7.370289], [2.447335, 5.462327, 6.007928], [0.791585, 3.092405, 6.048538], [5.637021, 5.720113, 16.46456], [4.012957, 3.437848, 17.27122], [5.672744, 1.198331, 17.72173], [4.012916, -0.966713, 18.577754], [5.663445, 4.180233, 19.387665], [4.014823, 1.94522, 20.054784], [5.667854, -0.242961, 20.779695], [4.122782, 6.259807, 0.418793], [5.775814, 4.071626, 1.143704], [4.127191, 1.836613, 1.810823], [5.77772, 6.983559, 2.620734], [4.117892, 4.818515, 3.476759], [5.77768, 2.578999, 3.927269], [4.153615, 0.296733, 4.733928], [5.693851, 2.924441, 15.149951], [4.038101, 0.554519, 15.19056], [5.754008, 5.698879, 13.828199], [4.069546, 3.420771, 13.027837], [5.712558, 1.151519, 12.613244], [4.071147, 6.351472, 11.695096], [5.725621, 4.150055, 10.894097], [4.065015, 1.866792, 10.304392], [5.71949, -0.334626, 9.503392], [4.078078, 4.865328, 8.585244], [5.72109, 2.596075, 8.170651], [4.036629, 0.317967, 7.370289], [5.752535, 5.462327, 6.007928], [4.096785, 3.092405, 6.048538], [8.942221, 5.720113, 16.46456], [7.318157, 3.437848, 17.27122], [8.977944, 1.198331, 17.72173], [7.318116, -0.966713, 18.577754], [8.968645, 4.180233, 19.387665], [7.320023, 1.94522, 20.054784], [8.973054, -0.242961, 20.779695], [7.427982, 6.259807, 0.418793], [9.081014, 4.071626, 1.143704], [7.432391, 1.836613, 1.810823], [9.08292, 6.983559, 2.620734], [7.423092, 4.818515, 3.476759], [9.08288, 2.578999, 3.927269], [7.458815, 0.296733, 4.733928], [8.999051, 2.924441, 15.149951], [7.343301, 0.554519, 15.19056], [9.059208, 5.698879, 13.828199], [7.374746, 3.420771, 13.027837], [9.017758, 1.151519, 12.613244], [7.376347, 6.351472, 11.695096], [9.030821, 4.150055, 10.894097], [7.370215, 1.866792, 10.304392], [9.02469, -0.334626, 9.503392], [7.383278, 4.865328, 8.585244], [9.02629, 2.596075, 8.170651], [7.341829, 0.317967, 7.370289], [9.057735, 5.462327, 6.007928], [7.401985, 3.092405, 6.048538]]}, "relaxed_by_dft_angstrom": {"symbols": ["Ta", "Ta", "Ta", "Ta", "Ta", "Ta", "Ta", "Ta", "Ta", "Ta", "Ta", "Ta", "Ta", "Ta", "Ta", "Ta", "Ta", "Ta", "Ta", "Ta", "Ta", "Ta", "Ta", "Ta", "Ta", "Ta", "Ta", "Ta", "Ta", "Ta", "Ta", "Ta", "Ta", "Ta", "Ta", "Ta", "Ta", "Ta", "Ta", "Ta", "Ta", "Ta", "Ta", "Ta", "Ta", "Ta", "Ta", "Ta", "Ta", "Ta", "Ta", "Ta", "Ta", "Ta", "Ta", "Ta", "Ta", "Ta", "Ta", "Ta", "Ta", "Ta", "Ta", "Ta", "Ta", "Ta", "Ta", "Ta", "Ta", "Ta", "Ta", "Ta", "Ta", "Ta", "Ta", "Ta", "Ta", "Ta", "Ta", "Ta", "Ta", "Ta", "Ta", "Ta"], "cell": [[9.9156, 0.0, 0.0], [0.0, 7.390652, 0.0], [-0.110173, -1.354953, 21.16825]], "positions": [[2.364726, 5.75536, 16.463257], [0.719216, 3.47511, 17.212908], [2.372584, 1.212873, 17.732911], [0.716067, -0.950375, 18.573926], [2.365039, 4.183487, 19.363281], [0.711628, 1.952813, 20.061091], [2.363083, -0.239271, 20.784407], [0.817154, 6.256117, 0.414081], [2.468608, 4.064034, 1.137398], [0.815198, 1.833359, 1.835207], [2.464169, 6.967221, 2.624562], [0.807653, 4.803973, 3.465577], [2.461021, 2.541736, 3.985581], [0.815511, 0.261486, 4.735232], [2.391079, 2.833322, 15.153283], [0.73687, 0.506057, 15.173899], [2.424393, 5.732761, 13.83112], [0.758031, 3.450797, 13.090516], [2.407962, 1.176406, 12.5863], [0.762352, 6.370511, 11.702015], [2.417459, 4.134384, 10.928939], [0.762777, 1.882463, 10.269549], [2.417885, -0.353665, 9.496474], [0.772275, 4.84044, 8.612188], [2.422205, 2.56605, 8.107973], [0.755844, 0.284086, 7.367368], [2.443366, 5.51079, 6.024589], [0.789157, 3.183525, 6.045205], [5.669926, 5.75536, 16.463257], [4.024416, 3.47511, 17.212908], [5.677784, 1.212873, 17.732911], [4.021267, -0.950375, 18.573926], [5.670239, 4.183487, 19.363281], [4.016828, 1.952813, 20.061091], [5.668283, -0.239271, 20.784407], [4.122354, 6.256117, 0.414081], [5.773808, 4.064034, 1.137398], [4.120398, 1.833359, 1.835207], [5.769369, 6.967221, 2.624562], [4.112853, 4.803973, 3.465577], [5.766221, 2.541736, 3.985581], [4.120711, 0.261486, 4.735232], [5.696279, 2.833322, 15.153283], [4.04207, 0.506057, 15.173899], [5.729593, 5.732761, 13.83112], [4.063231, 3.450797, 13.090516], [5.713162, 1.176406, 12.5863], [4.067552, 6.370511, 11.702015], [5.722659, 4.134384, 10.928939], [4.067977, 1.882463, 10.269549], [5.723085, -0.353665, 9.496474], [4.077475, 4.84044, 8.612188], [5.727405, 2.56605, 8.107973], [4.061044, 0.284086, 7.367368], [5.748566, 5.51079, 6.024589], [4.094357, 3.183525, 6.045205], [8.975126, 5.75536, 16.463257], [7.329616, 3.47511, 17.212908], [8.982984, 1.212873, 17.732911], [7.326467, -0.950375, 18.573926], [8.975439, 4.183487, 19.363281], [7.322028, 1.952813, 20.061091], [8.973483, -0.239271, 20.784407], [7.427554, 6.256117, 0.414081], [9.079008, 4.064034, 1.137398], [7.425598, 1.833359, 1.835207], [9.074569, 6.967221, 2.624562], [7.418053, 4.803973, 3.465577], [9.071421, 2.541736, 3.985581], [7.425911, 0.261486, 4.735232], [9.001479, 2.833322, 15.153283], [7.34727, 0.506057, 15.173899], [9.034793, 5.732761, 13.83112], [7.368431, 3.450797, 13.090516], [9.018362, 1.176406, 12.5863], [7.372752, 6.370511, 11.702015], [9.027859, 4.134384, 10.928939], [7.373177, 1.882463, 10.269549], [9.028285, -0.353665, 9.496474], [7.382675, 4.84044, 8.612188], [9.032605, 2.56605, 8.107973], [7.366244, 0.284086, 7.367368], [9.053766, 5.51079, 6.024589], [7.399557, 3.183525, 6.045205]]}}, {"cell": "Σ5(210) tilt boundary with one Fe", "site": "interstitial, 9 neighbours at 2.38–2.86 Å and the next at 3.34", "energy_from_the_grain_eV": -0.974, "dft_version": "0.2.0", "k_mesh": [3, 5, 2], "energy_eV": -839795.271507773, "stress_GPa": [[-0.6304, -0.0034, -0.2014], [-0.0034, 0.3725, 0.1329], [-0.2014, 0.1329, -0.5598]], "total_site_moment_bohr_magnetons": -0.0, "start_made_by": "relaxation in the learned potential PET-OMat", "start_angstrom": {"symbols": ["Ta", "Ta", "Ta", "Ta", "Ta", "Ta", "Ta", "Ta", "Ta", "Ta", "Ta", "Ta", "Ta", "Ta", "Ta", "Ta", "Ta", "Ta", "Ta", "Ta", "Ta", "Ta", "Ta", "Ta", "Ta", "Ta", "Ta", "Ta", "Ta", "Ta", "Ta", "Ta", "Ta", "Ta", "Ta", "Ta", "Ta", "Ta", "Ta", "Ta", "Ta", "Ta", "Ta", "Ta", "Ta", "Ta", "Ta", "Ta", "Ta", "Ta", "Ta", "Ta", "Ta", "Ta", "Ta", "Ta", "Ta", "Ta", "Ta", "Ta", "Ta", "Ta", "Ta", "Ta", "Ta", "Ta", "Ta", "Ta", "Ta", "Ta", "Ta", "Ta", "Ta", "Ta", "Ta", "Ta", "Ta", "Ta", "Ta", "Ta", "Ta", "Ta", "Ta", "Ta", "Fe"], "cell": [[9.9156, 0.0, 0.0], [0.0, 7.390652, 0.0], [-0.110173, -1.354953, 21.16825]], "positions": [[2.346093, 5.755833, 16.475593], [0.7102, 3.461331, 17.211924], [2.369843, 1.196895, 17.725278], [0.704028, -0.97073, 18.567073], [2.35503, 4.14876, 19.348506], [0.701739, 1.917762, 20.044688], [2.352421, -0.276893, 20.772888], [0.815007, 6.201334, 0.371286], [2.45724, 4.008402, 1.124816], [0.810873, 1.785174, 1.799799], [2.46224, 6.899367, 2.581711], [0.787672, 4.757636, 3.441844], [2.428232, 2.46662, 3.991449], [0.7618, 0.17513, 4.621478], [2.385487, 2.841499, 15.16531], [0.736042, 0.5238, 15.172393], [2.416362, 5.76939, 13.867934], [0.767902, 3.521114, 13.100645], [2.412096, 1.246232, 12.621187], [0.750673, 6.450687, 11.718746], [2.435778, 4.231803, 10.966354], [0.79058, 1.956934, 10.31241], [2.469098, -0.256766, 9.673896], [0.808303, 4.963427, 8.62856], [2.462439, 2.718012, 8.169016], [1.24203, 0.302014, 7.358906], [2.458794, 5.414573, 5.903214], [0.767357, 3.192308, 6.05485], [5.649037, 5.755751, 16.474466], [4.01926, 3.461142, 17.20641], [5.671246, 1.197408, 17.725217], [4.010391, -0.975399, 18.577619], [5.656475, 4.148924, 19.348583], [4.005061, 1.915188, 20.046547], [5.651154, -0.276922, 20.772864], [4.107353, 6.204558, 0.38737], [5.755311, 4.008254, 1.124948], [4.100381, 1.781385, 1.831552], [5.732262, 6.898044, 2.580625], [4.09932, 4.725987, 3.439583], [5.75464, 2.465725, 3.991789], [4.071904, 0.169508, 4.789841], [5.716578, 2.841521, 15.165945], [4.049652, 0.51365, 15.136606], [5.773969, 5.77093, 13.868208], [4.081568, 3.519081, 13.135369], [5.745519, 1.246594, 12.621768], [4.086879, 6.457329, 11.820444], [5.744405, 4.231823, 10.965845], [4.094077, 2.005744, 10.35999], [5.722868, -0.256584, 9.67282], [4.095282, 4.967734, 8.613574], [5.740744, 2.717446, 8.168309], [4.117384, 0.342667, 7.515634], [5.732571, 5.413209, 5.903075], [4.096172, 3.05165, 6.064758], [8.956465, 5.755808, 16.457114], [7.326768, 3.465108, 17.211912], [8.977447, 1.197632, 17.728184], [7.316224, -0.970473, 18.566547], [8.963537, 4.152083, 19.347483], [7.308338, 1.917718, 20.044516], [8.95948, -0.277262, 20.757902], [7.400775, 6.201242, 0.370993], [9.064104, 4.015574, 1.119964], [7.389852, 1.78469, 1.800344], [9.055234, 6.924325, 2.499264], [7.412515, 4.756246, 3.442086], [9.050251, 2.46513, 3.921101], [7.379905, 0.174087, 4.618906], [9.006748, 2.860341, 15.156645], [7.361236, 0.522824, 15.172721], [9.055218, 5.782408, 13.834827], [7.395311, 3.522342, 13.098721], [9.036067, 1.247981, 12.601738], [7.421348, 6.45002, 11.719346], [9.048087, 4.215559, 10.910207], [7.395839, 1.957027, 10.312326], [9.052001, -0.246605, 9.32731], [7.378453, 4.963551, 8.627356], [9.058978, 2.60818, 8.182936], [6.991326, 0.301172, 7.353874], [9.053885, 5.623068, 6.232531], [7.425583, 3.191762, 6.05425], [9.054211, 1.007066, 6.301741]]}, "relaxed_by_dft_angstrom": {"symbols": ["Ta", "Ta", "Ta", "Ta", "Ta", "Ta", "Ta", "Ta", "Ta", "Ta", "Ta", "Ta", "Ta", "Ta", "Ta", "Ta", "Ta", "Ta", "Ta", "Ta", "Ta", "Ta", "Ta", "Ta", "Ta", "Ta", "Ta", "Ta", "Ta", "Ta", "Ta", "Ta", "Ta", "Ta", "Ta", "Ta", "Ta", "Ta", "Ta", "Ta", "Ta", "Ta", "Ta", "Ta", "Ta", "Ta", "Ta", "Ta", "Ta", "Ta", "Ta", "Ta", "Ta", "Ta", "Ta", "Ta", "Ta", "Ta", "Ta", "Ta", "Ta", "Ta", "Ta", "Ta", "Ta", "Ta", "Ta", "Ta", "Ta", "Ta", "Ta", "Ta", "Ta", "Ta", "Ta", "Ta", "Ta", "Ta", "Ta", "Ta", "Ta", "Ta", "Ta", "Ta", "Fe"], "cell": [[9.9156, 0.0, 0.0], [0.0, 7.390652, 0.0], [-0.110173, -1.354953, 21.16825]], "positions": [[2.360102, 5.717706, 16.460222], [0.716246, 3.436177, 17.230652], [2.375388, 1.174173, 17.724123], [0.71303, -0.989542, 18.561734], [2.364433, 4.147135, 19.35894], [0.712726, 1.915039, 20.04922], [2.368204, -0.278282, 20.769743], [0.8217, 6.211822, 0.374125], [2.469591, 4.027673, 1.125981], [0.824524, 1.795021, 1.793935], [2.484106, 6.922634, 2.592714], [0.812446, 4.789665, 3.464195], [2.448362, 2.51055, 3.973371], [0.80072, 0.220651, 4.619383], [2.379474, 2.84404, 15.17231], [0.734825, 0.522084, 15.172778], [2.40633, 5.77826, 13.846871], [0.752471, 3.518733, 13.115947], [2.410867, 1.247374, 12.610501], [0.745193, 6.445652, 11.710199], [2.421337, 4.219335, 10.976389], [0.779517, 1.947008, 10.304528], [2.468503, -0.272395, 9.635684], [0.789837, 4.951525, 8.623036], [2.461388, 2.718552, 8.177666], [1.133894, 0.323919, 7.403569], [2.456393, 5.411639, 5.958822], [0.758431, 3.135907, 6.058251], [5.665007, 5.718619, 16.458981], [4.023847, 3.435621, 17.222258], [5.67405, 1.174465, 17.724213], [4.019564, -0.991526, 18.570872], [5.666215, 4.147156, 19.359088], [4.014477, 1.911886, 20.050085], [5.65795, -0.278683, 20.76941], [4.119368, 6.211716, 0.390897], [5.766123, 4.027756, 1.125601], [4.115735, 1.802126, 1.821491], [5.74119, 6.920746, 2.589869], [4.109059, 4.746829, 3.450006], [5.766399, 2.509415, 3.971427], [4.109736, 0.196579, 4.764383], [5.712534, 2.845652, 15.172068], [4.045762, 0.520265, 15.158254], [5.745569, 5.779939, 13.845548], [4.06644, 3.519233, 13.143954], [5.720775, 1.247515, 12.611062], [4.071814, 6.446673, 11.788196], [5.727803, 4.21919, 10.974791], [4.076311, 1.996002, 10.343591], [5.689457, -0.270886, 9.630828], [4.082147, 4.937633, 8.626876], [5.710217, 2.720026, 8.178771], [4.082808, 0.358687, 7.448174], [5.738081, 5.409599, 5.958468], [4.098422, 3.072163, 6.052859], [8.97168, 5.717407, 16.438398], [7.331543, 3.437195, 17.230861], [8.982163, 1.17414, 17.729256], [7.326139, -0.989411, 18.561175], [8.973179, 4.144716, 19.358046], [7.315715, 1.915028, 20.048992], [8.971319, -0.275046, 20.751267], [7.418532, 6.211065, 0.373123], [9.075801, 4.019952, 1.129142], [7.40758, 1.794561, 1.793271], [9.072525, 6.944923, 2.51735], [7.408763, 4.786317, 3.464208], [9.067022, 2.530776, 3.88011], [7.414831, 0.21696, 4.610997], [9.00294, 2.861359, 15.166207], [7.355651, 0.522809, 15.176611], [9.032207, 5.804636, 13.812895], [7.380534, 3.51911, 13.115041], [9.023559, 1.252741, 12.589598], [7.397119, 6.445383, 11.708603], [9.032517, 4.208695, 10.920712], [7.37418, 1.947569, 10.304531], [9.034472, -0.258526, 9.383643], [7.374787, 4.954746, 8.621201], [9.041187, 2.644013, 8.213713], [7.031502, 0.327751, 7.389031], [9.053286, 5.578991, 6.182827], [7.433862, 3.135884, 6.056202], [9.050513, 0.972402, 6.280431]]}}], "run_times": ["r²SCAN equation of state in the DFT code (1 atoms): 13 s on 16 vCPUs (Intel Xeon).", "vibrations with the learned potential PET-OMat (128 atoms): 99 s on 16 vCPUs (AMD EPYC).", "search for sites, and vibrations, with the learned potential PET-OMat, 4 runs (80 to 128 atoms): 92 to 202 s each on 16 vCPUs (AMD EPYC, Intel Xeon).", "r²SCAN relaxation, 5 runs (80 to 128 atoms): 41 to 503 s each on 16 vCPUs (AMD EPYC, Intel Xeon).", "search for the boundary's structure with the learned potential PET-OMat, 3 runs (80 to 108 atoms): 35 to 61 s each on 16 vCPUs (AMD EPYC).", "r²SCAN relaxation, 5 runs (80 to 109 atoms): 208 to 4,159 s each on 60 vCPUs (AMD EPYC)."]}